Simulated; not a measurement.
{"series": "Quadrupole couplings: added H atoms in amorphous Ga–Zn oxide (Ga:Zn = 1:2)", "what_changes": "the site", "about": "These values are gathered from the members' own records, and the series may have further members that aren't given here. A pair of members is compared in the methods that have both. The methods disagree on it if two put it in opposite orders, each by more than any stated margin, and it's otherwise too close to tell if one is within that margin. Signs are counted likewise. A percentage is null where the mean size is within the margin. Agreement between methods doesn't show that they're right.", "quantities": [{"quantity": "the size of ⁷¹Ga's C_Q at a metal with a share of the trapped electrons at charge −1 (with two electrons trapped on metals), in MHz", "methods_and_checks": ["Plane-wave PAW DFT in VASP 6.6.1, with the potentials In_d, Ga_d_GW, Zn, O and H, at 450 eV, in a periodic amorphous cell of about 72 metal atoms, made self-consistent at the one k-point (¼, ¼, ¼). Each run begins with a rough one in PBEsol, which in a charged cell gives a BRMIX warning, as it starts from neutral atoms. Every run is a single point at a structure that r²SCAN relaxed in our DFT code, in a cell that a learned potential had quenched. A defect's structure is a minimum from a search about one site. It needn't be the lowest there, nor its charge the stable one. The cell has one defect for about 100 O, and a uniform background cancels any charge. Its O are matched to the perfect film's by the least movement, which also names any vacant site, and a distance from the defect is from the nearest of that site and its H. r²SCAN and LAK are meta-GGAs, and HSE06 is a screened hybrid. A quadrupole coupling, as NMR sees it, is C_Q = eQV_zz/h, where V_zz is the largest principal value in size of the electric field gradient at the nucleus, with the atoms at rest and no spin. η is that tensor's asymmetry, from 0 to 1, and near 1 the sign of C_Q means little. Q is 2.85783 for ²H, −25.58 for ¹⁷O, 772 for ¹¹⁵In, 107 for ⁷¹Ga and 122 for ⁶⁷Zn, in mb (Pyykkö, Mol. Phys. 116, 1328, 2018), the last good to 8%. The cores are frozen, so their polarisation is left out. The atoms described are any H, any hydroxyl's O, the nearest metal to any H on metal and, where electrons are trapped, the nearby metal or pair of metals whose spheres gain most s electrons in r²SCAN. Beside an H, those must also match the metals that hold the electrons in our DFT code. If that leaves no O or no metal, the most changed one is added, which is that within 4 Å whose 1s level the defect moves most, up or down. In, Ga and Zn count as bonded to O within 2.65, 2.35 and 2.5 Å, and to H within 2.45, 2.2 and 2.25, and H to O within 1.3. Against PySCF's r²SCAN with all electrons in 11 small molecules, the gradients at In, Ga and Zn were on average 10 to 12% too small with the usual potentials, and 2 to 4% with semicore ones, which free the next s and p shells. With either they were about 4% too small at O, and 3% too large at H. In four cells of amorphous InGaZnO₄, semicore potentials raised In's by 10%, Ga's by 9% and Zn's by 4%. No value here is corrected for that. In five defects' cells with the usual potentials, a cutoff of 600 eV or four k-points moved an element's in r²SCAN by under 1% on average. No larger cell was tried, and no second code has repeated a film. Against seven measured couplings of Zn, Ga and O in crystalline oxides and hydroxides, r²SCAN's median miss was 20%, which misses our bar of 15%, LAK's 20% and HSE06's 18%. r²SCAN's were 20 to 26% too small at three Ga, 43% at the one Zn, and up to 17% too large at three O. With semicore potentials, which we tried afterwards, its median miss was 18%. We found none at In or H, or in a film."], "members": [{"member": "cell 1, site 108, Ga 13 (3 O)", "note": "Its form is of a sort that in HSE06 is almost never as stable as charge +1, except in Ga-rich films with no In.", "r²SCAN": 18.8, "LAK": 19.9, "HSE06": 20.4}, {"member": "cell 1, site 123, Ga 13 (3 O)", "note": "Its form is of a sort that in HSE06 is almost never as stable as charge +1, except in Ga-rich films with no In.", "r²SCAN": 20.3, "LAK": 21.5, "HSE06": 21.8}, {"member": "cell 1, site 154, Ga 13 (3 O)", "note": "Its form is of a sort that in HSE06 is almost never as stable as charge +1, except in Ga-rich films with no In.", "LAK": 26.3, "HSE06": 26.8}, {"member": "cell 2, site 108, Ga 19 (3 O)", "note": "Its form leaves a lasting rearrangement of the film. Its form is of a sort that in HSE06 is almost never as stable as charge +1, except in Ga-rich films with no In.", "r²SCAN": 20.5, "LAK": 22.0, "HSE06": 21.9}, {"member": "cell 2, site 134, Ga 1 (3 O)", "note": "Its form is shallow in r²SCAN, and may ionise in a larger cell. Its form lies over another that a wider search found at its site. Its form is of a sort that in HSE06 is almost never as stable as charge +1, except in Ga-rich films with no In.", "r²SCAN": 15.7, "LAK": 17.6, "HSE06": 18.6}, {"member": "cell 3, site 113, Ga 2 (3 O)", "note": "Its form is of a sort that in HSE06 is almost never as stable as charge +1, except in Ga-rich films with no In.", "r²SCAN": 12.2, "LAK": 13.4, "HSE06": 13.1}, {"member": "cell 3, site 128, Ga 10 (3 O)", "note": "Its form leaves a lasting rearrangement of the film. Its form is of a sort that in HSE06 is almost never as stable as charge +1, except in Ga-rich films with no In. Its form relaxes to another structure in HSE06.", "r²SCAN": 21.0, "HSE06": 21.8}, {"member": "cell 3, site 128, Ga 3 (3 O)", "note": "Its form leaves a lasting rearrangement of the film. Its form is of a sort that in HSE06 is almost never as stable as charge +1, except in Ga-rich films with no In. Its form relaxes to another structure in HSE06.", "r²SCAN": 21.7, "LAK": 23.1, "HSE06": 22.7}, {"member": "cell 3, site 96, from a search of the whole cell, Ga 14 (3 O)", "note": "Its form leaves a lasting rearrangement of the film. Its form is of a sort that in HSE06 is almost never as stable as charge +1, except in Ga-rich films with no In.", "r²SCAN": 21.9, "LAK": 22.9, "HSE06": 23.3}, {"member": "cell 4, site 120, Ga 14 (3 O)", "note": "Its form leaves a lasting rearrangement of the film. Its form lies over another that a wider search found at its site. Its form is of a sort that in HSE06 is almost never as stable as charge +1, except in Ga-rich films with no In.", "r²SCAN": 31.1, "LAK": 32.5, "HSE06": 32.6}, {"member": "cell 4, site 120, from a search of the whole cell, Ga 14 (3 O)", "note": "Its form leaves a lasting rearrangement of the film. Its form is of a sort that in HSE06 is almost never as stable as charge +1, except in Ga-rich films with no In.", "r²SCAN": 29.0, "LAK": 30.4, "HSE06": 30.4}, {"member": "cell 4, site 152, Ga 22 (3 O)", "note": "Its form is shallow in r²SCAN, and may ionise in a larger cell. Its form leaves a lasting rearrangement of the film. Its form is of a sort that in HSE06 is almost never as stable as charge +1, except in Ga-rich films with no In.", "r²SCAN": 15.8, "LAK": 16.4, "HSE06": 17.0}, {"member": "cell 4, site 75, Ga 18 (3 O)", "note": "Its form is of a sort that in HSE06 is almost never as stable as charge +1, except in Ga-rich films with no In."}, {"member": "cell 5, site 113, Ga 9 (3 O)", "note": "Its form leaves a lasting rearrangement of the film. Its form lies over another that a wider search found at its site. Its form is of a sort that in HSE06 is almost never as stable as charge +1, except in Ga-rich films with no In.", "r²SCAN": 14.9, "LAK": 15.9, "HSE06": 16.5}, {"member": "cell 6, site 73, from a search of the whole cell, Ga 17 (3 O)", "note": "Its form leaves a lasting rearrangement of the film. Its form is of a sort that in HSE06 is almost never as stable as charge +1, except in Ga-rich films with no In.", "r²SCAN": 26.6, "LAK": 27.6, "HSE06": 28.1}, {"member": "cell 6, site 99, Ga 9 (3 O)", "note": "Its form is shallow in r²SCAN, and may ionise in a larger cell. Its form is of a sort that in HSE06 is almost never as stable as charge +1, except in Ga-rich films with no In.", "r²SCAN": 19.8, "LAK": 20.7, "HSE06": 20.6}, {"member": "cell 7, site 122, from a search of the whole cell, Ga 8 (3 O)", "note": "Its form leaves a lasting rearrangement of the film. Its form is of a sort that in HSE06 is almost never as stable as charge +1, except in Ga-rich films with no In.", "r²SCAN": 20.7, "LAK": 21.9}, {"member": "cell 7, site 137, Ga 11 (3 O)", "note": "Its form leaves a lasting rearrangement of the film. Its form lies over another that a wider search found at its site. Its form is of a sort that in HSE06 is almost never as stable as charge +1, except in Ga-rich films with no In.", "r²SCAN": 24.1, "LAK": 24.7, "HSE06": 25.4}]}, {"quantity": "the size of ⁷¹Ga's C_Q at the nearest metal to an H on metal at charge −1, in MHz", "methods_and_checks": ["Plane-wave PAW DFT in VASP 6.6.1, with the potentials In_d, Ga_d_GW, Zn, O and H, at 450 eV, in a periodic amorphous cell of about 72 metal atoms, made self-consistent at the one k-point (¼, ¼, ¼). Each run begins with a rough one in PBEsol, which in a charged cell gives a BRMIX warning, as it starts from neutral atoms. Every run is a single point at a structure that r²SCAN relaxed in our DFT code, in a cell that a learned potential had quenched. A defect's structure is a minimum from a search about one site. It needn't be the lowest there, nor its charge the stable one. The cell has one defect for about 100 O, and a uniform background cancels any charge. Its O are matched to the perfect film's by the least movement, which also names any vacant site, and a distance from the defect is from the nearest of that site and its H. r²SCAN and LAK are meta-GGAs, and HSE06 is a screened hybrid. A quadrupole coupling, as NMR sees it, is C_Q = eQV_zz/h, where V_zz is the largest principal value in size of the electric field gradient at the nucleus, with the atoms at rest and no spin. η is that tensor's asymmetry, from 0 to 1, and near 1 the sign of C_Q means little. Q is 2.85783 for ²H, −25.58 for ¹⁷O, 772 for ¹¹⁵In, 107 for ⁷¹Ga and 122 for ⁶⁷Zn, in mb (Pyykkö, Mol. Phys. 116, 1328, 2018), the last good to 8%. The cores are frozen, so their polarisation is left out. The atoms described are any H, any hydroxyl's O, the nearest metal to any H on metal and, where electrons are trapped, the nearby metal or pair of metals whose spheres gain most s electrons in r²SCAN. Beside an H, those must also match the metals that hold the electrons in our DFT code. If that leaves no O or no metal, the most changed one is added, which is that within 4 Å whose 1s level the defect moves most, up or down. In, Ga and Zn count as bonded to O within 2.65, 2.35 and 2.5 Å, and to H within 2.45, 2.2 and 2.25, and H to O within 1.3. Against PySCF's r²SCAN with all electrons in 11 small molecules, the gradients at In, Ga and Zn were on average 10 to 12% too small with the usual potentials, and 2 to 4% with semicore ones, which free the next s and p shells. With either they were about 4% too small at O, and 3% too large at H. In four cells of amorphous InGaZnO₄, semicore potentials raised In's by 10%, Ga's by 9% and Zn's by 4%. No value here is corrected for that. In five defects' cells with the usual potentials, a cutoff of 600 eV or four k-points moved an element's in r²SCAN by under 1% on average. No larger cell was tried, and no second code has repeated a film. Against seven measured couplings of Zn, Ga and O in crystalline oxides and hydroxides, r²SCAN's median miss was 20%, which misses our bar of 15%, LAK's 20% and HSE06's 18%. r²SCAN's were 20 to 26% too small at three Ga, 43% at the one Zn, and up to 17% too large at three O. With semicore potentials, which we tried afterwards, its median miss was 18%. We found none at In or H, or in a film."], "members": [{"member": "cell 1, site 108, Ga 6 (4 O and 1 H)", "note": "Its form is of a sort that usually isn't the lowest at this charge.", "r²SCAN": 32.2, "LAK": 32.8, "HSE06": 33.3}, {"member": "cell 2, site 134, Ga 15 (3 O and 1 H)", "note": "Its form is of a sort that usually isn't the lowest at this charge.", "r²SCAN": 28.9, "LAK": 29.4, "HSE06": 29.8}, {"member": "cell 4, site 152, Ga 22 (3 O and 1 H)", "note": "Its form leaves a lasting rearrangement of the film. Its form is of a sort that usually isn't the lowest at this charge.", "r²SCAN": 9.5, "LAK": 9.5, "HSE06": 9.8}, {"member": "cell 6, site 73, Ga 9 (3 O and 1 H)", "note": "Its form is of a sort that usually isn't the lowest at this charge.", "r²SCAN": 21.5, "LAK": 21.1, "HSE06": 22.2}, {"member": "cell 6, site 99, Ga 16 (3 O and 1 H)", "note": "Its form leaves a lasting rearrangement of the film. Its form is of a sort that usually isn't the lowest at this charge.", "r²SCAN": 24.9, "LAK": 24.9, "HSE06": 25.7}, {"member": "cell 7, site 122, Ga 20 (3 O and 1 H)", "note": "Its form leaves a lasting rearrangement of the film. Its form is of a sort that usually isn't the lowest at this charge.", "r²SCAN": 30.6, "LAK": 30.6, "HSE06": 31.4}, {"member": "cell 7, site 140, Ga 13 (4 O and 1 H)", "note": "Its form is of a sort that usually isn't the lowest at this charge.", "r²SCAN": 7.1, "LAK": 7.3, "HSE06": 7.2}], "agreement": {"margin": 0.2, "all methods": {"on_each_member's_sign": {"agree": 7, "disagree": 0}, "on_each_pair's_order": {"agree": 21, "disagree": 0}}, "LAK against r²SCAN": {"on_each_member's_sign": {"agree": 7, "disagree": 0}, "on_each_pair's_order": {"agree": 21, "disagree": 0}, "mean_difference": 0.129, "mean_absolute_difference_as_percent_of_the_mean_size": 1.1, "mean_absolute_difference_in_changes_between_members_as_percent_of_their_mean_size": 3.4}, "HSE06 against r²SCAN": {"on_each_member's_sign": {"agree": 7, "disagree": 0}, "on_each_pair's_order": {"agree": 21, "disagree": 0}, "mean_difference": 0.671, "mean_absolute_difference_as_percent_of_the_mean_size": 3.0, "mean_absolute_difference_in_changes_between_members_as_percent_of_their_mean_size": 3.4}}}, {"quantity": "the size of ²H's C_Q at an H on metal at charge −1, in MHz", "methods_and_checks": ["Plane-wave PAW DFT in VASP 6.6.1, with the potentials In_d, Ga_d_GW, Zn, O and H, at 450 eV, in a periodic amorphous cell of about 72 metal atoms, made self-consistent at the one k-point (¼, ¼, ¼). Each run begins with a rough one in PBEsol, which in a charged cell gives a BRMIX warning, as it starts from neutral atoms. Every run is a single point at a structure that r²SCAN relaxed in our DFT code, in a cell that a learned potential had quenched. A defect's structure is a minimum from a search about one site. It needn't be the lowest there, nor its charge the stable one. The cell has one defect for about 100 O, and a uniform background cancels any charge. Its O are matched to the perfect film's by the least movement, which also names any vacant site, and a distance from the defect is from the nearest of that site and its H. r²SCAN and LAK are meta-GGAs, and HSE06 is a screened hybrid. A quadrupole coupling, as NMR sees it, is C_Q = eQV_zz/h, where V_zz is the largest principal value in size of the electric field gradient at the nucleus, with the atoms at rest and no spin. η is that tensor's asymmetry, from 0 to 1, and near 1 the sign of C_Q means little. Q is 2.85783 for ²H, −25.58 for ¹⁷O, 772 for ¹¹⁵In, 107 for ⁷¹Ga and 122 for ⁶⁷Zn, in mb (Pyykkö, Mol. Phys. 116, 1328, 2018), the last good to 8%. The cores are frozen, so their polarisation is left out. The atoms described are any H, any hydroxyl's O, the nearest metal to any H on metal and, where electrons are trapped, the nearby metal or pair of metals whose spheres gain most s electrons in r²SCAN. Beside an H, those must also match the metals that hold the electrons in our DFT code. If that leaves no O or no metal, the most changed one is added, which is that within 4 Å whose 1s level the defect moves most, up or down. In, Ga and Zn count as bonded to O within 2.65, 2.35 and 2.5 Å, and to H within 2.45, 2.2 and 2.25, and H to O within 1.3. Against PySCF's r²SCAN with all electrons in 11 small molecules, the gradients at In, Ga and Zn were on average 10 to 12% too small with the usual potentials, and 2 to 4% with semicore ones, which free the next s and p shells. With either they were about 4% too small at O, and 3% too large at H. In four cells of amorphous InGaZnO₄, semicore potentials raised In's by 10%, Ga's by 9% and Zn's by 4%. No value here is corrected for that. In five defects' cells with the usual potentials, a cutoff of 600 eV or four k-points moved an element's in r²SCAN by under 1% on average. No larger cell was tried, and no second code has repeated a film. Against seven measured couplings of Zn, Ga and O in crystalline oxides and hydroxides, r²SCAN's median miss was 20%, which misses our bar of 15%, LAK's 20% and HSE06's 18%. r²SCAN's were 20 to 26% too small at three Ga, 43% at the one Zn, and up to 17% too large at three O. With semicore potentials, which we tried afterwards, its median miss was 18%. We found none at In or H, or in a film."], "members": [{"note": "Its form is of a sort that usually isn't the lowest at this charge.", "r²SCAN": 0.058, "LAK": 0.061, "HSE06": 0.06}, {"note": "Its form is of a sort that usually isn't the lowest at this charge.", "r²SCAN": 0.063, "LAK": 0.064, "HSE06": 0.065}, {"note": "Its form is of a sort that usually isn't the lowest at this charge.", "r²SCAN": 0.057, "LAK": 0.058, "HSE06": 0.059}, {"note": "Its form leaves a lasting rearrangement of the film. Its form is of a sort that usually isn't the lowest at this charge.", "r²SCAN": 0.058, "LAK": 0.059, "HSE06": 0.059}, {"note": "Its form leaves a lasting rearrangement of the film. Its form is of a sort that usually isn't the lowest at this charge.", "r²SCAN": 0.057, "LAK": 0.059, "HSE06": 0.059}, {"note": "Its form is of a sort that usually isn't the lowest at this charge.", "r²SCAN": 0.06, "LAK": 0.062, "HSE06": 0.063}, {"note": "Its form is of a sort that usually isn't the lowest at this charge.", "r²SCAN": 0.079, "LAK": 0.083, "HSE06": 0.079}, {"note": "Its form is of a sort that usually isn't the lowest at this charge.", "r²SCAN": 0.04, "LAK": 0.042, "HSE06": 0.042}, {"note": "Its form is of a sort that usually isn't the lowest at this charge.", "r²SCAN": 0.042, "LAK": 0.043, "HSE06": 0.043}, {"note": "Its form leaves a lasting rearrangement of the film. Its form is of a sort that usually isn't the lowest at this charge.", "r²SCAN": 0.067, "LAK": 0.069, "HSE06": 0.069}, {"note": "Its form leaves a lasting rearrangement of the film. Its form is of a sort that usually isn't the lowest at this charge.", "r²SCAN": 0.055, "LAK": 0.056, "HSE06": 0.056}, {"note": "Its form leaves a lasting rearrangement of the film. Its form is of a sort that usually isn't the lowest at this charge.", "r²SCAN": 0.071, "LAK": 0.073, "HSE06": 0.074}, {"note": "Its form leaves a lasting rearrangement of the film. Its form is of a sort that usually isn't the lowest at this charge.", "r²SCAN": 0.072, "LAK": 0.074, "HSE06": 0.074}, {"note": "Its form is of a sort that usually isn't the lowest at this charge.", "r²SCAN": 0.067, "LAK": 0.069, "HSE06": 0.069}, {"note": "Its form leaves a lasting rearrangement of the film. Its form is of a sort that usually isn't the lowest at this charge.", "r²SCAN": 0.073, "LAK": 0.075, "HSE06": 0.074}, {"note": "Its form leaves a lasting rearrangement of the film. Its form lies over another that a wider search found at its site. Its form is of a sort that usually isn't the lowest at this charge.", "r²SCAN": 0.062, "LAK": 0.064, "HSE06": 0.065}, {"note": "Its form is of a sort that usually isn't the lowest at this charge.", "r²SCAN": 0.065, "LAK": 0.067, "HSE06": 0.068}, {"note": "Its form leaves a lasting rearrangement of the film. Its form is of a sort that usually isn't the lowest at this charge.", "r²SCAN": 0.079, "LAK": 0.081, "HSE06": 0.081}, {"note": "Its form is of a sort that usually isn't the lowest at this charge.", "r²SCAN": 0.039, "LAK": 0.04, "HSE06": 0.041}, {"note": "Its form is of a sort that usually isn't the lowest at this charge.", "r²SCAN": 0.074, "LAK": 0.076, "HSE06": 0.076}, {"note": "Its form is of a sort that usually isn't the lowest at this charge.", "r²SCAN": 0.071, "LAK": 0.074, "HSE06": 0.072}, {"note": "Its form leaves a lasting rearrangement of the film. Its form is of a sort that usually isn't the lowest at this charge.", "r²SCAN": 0.083, "LAK": 0.085, "HSE06": 0.085}, {"note": "Its form is of a sort that usually isn't the lowest at this charge.", "r²SCAN": 0.073, "LAK": 0.074, "HSE06": 0.075}, {"note": "Its form is of a sort that usually isn't the lowest at this charge.", "r²SCAN": 0.073, "LAK": 0.076, "HSE06": 0.073}, {"note": "Its form leaves a lasting rearrangement of the film. Its form is of a sort that usually isn't the lowest at this charge.", "r²SCAN": 0.077, "LAK": 0.08, "HSE06": 0.077}, {"note": "Its form leaves a lasting rearrangement of the film. Its form is of a sort that usually isn't the lowest at this charge.", "r²SCAN": 0.056, "LAK": 0.058, "HSE06": 0.056}, {"note": "Its form leaves a lasting rearrangement of the film. Its form is of a sort that usually isn't the lowest at this charge.", "r²SCAN": 0.081, "LAK": 0.085, "HSE06": 0.081}, {"note": "Its form is of a sort that usually isn't the lowest at this charge.", "r²SCAN": 0.039, "LAK": 0.039, "HSE06": 0.042}, {"note": "Its form is of a sort that usually isn't the lowest at this charge.", "r²SCAN": 0.075, "LAK": 0.077, "HSE06": 0.078}], "agreement": {"margin": 0.002, "all methods": {"on_each_member's_sign": {"agree": 29, "disagree": 0}, "on_each_pair's_order": {"agree": 342, "disagree": 0}}, "LAK against r²SCAN": {"on_each_member's_sign": {"agree": 29, "disagree": 0}, "on_each_pair's_order": {"agree": 348, "disagree": 0, "too_close_to_tell": 58}, "mean_difference": 0.00197, "mean_absolute_difference_as_percent_of_the_mean_size": 3.1, "mean_absolute_difference_in_changes_between_members_as_percent_of_their_mean_size": 6.6}, "HSE06 against r²SCAN": {"on_each_member's_sign": {"agree": 29, "disagree": 0}, "on_each_pair's_order": {"agree": 344, "disagree": 0, "too_close_to_tell": 62}, "mean_difference": 0.00169, "mean_absolute_difference_as_percent_of_the_mean_size": 2.6, "mean_absolute_difference_in_changes_between_members_as_percent_of_their_mean_size": 7.6}}}, {"quantity": "the size of ²H's C_Q at a hydroxyl's H at charge −1 (with two electrons trapped on metals), in MHz", "methods_and_checks": ["Plane-wave PAW DFT in VASP 6.6.1, with the potentials In_d, Ga_d_GW, Zn, O and H, at 450 eV, in a periodic amorphous cell of about 72 metal atoms, made self-consistent at the one k-point (¼, ¼, ¼). Each run begins with a rough one in PBEsol, which in a charged cell gives a BRMIX warning, as it starts from neutral atoms. Every run is a single point at a structure that r²SCAN relaxed in our DFT code, in a cell that a learned potential had quenched. A defect's structure is a minimum from a search about one site. It needn't be the lowest there, nor its charge the stable one. The cell has one defect for about 100 O, and a uniform background cancels any charge. Its O are matched to the perfect film's by the least movement, which also names any vacant site, and a distance from the defect is from the nearest of that site and its H. r²SCAN and LAK are meta-GGAs, and HSE06 is a screened hybrid. A quadrupole coupling, as NMR sees it, is C_Q = eQV_zz/h, where V_zz is the largest principal value in size of the electric field gradient at the nucleus, with the atoms at rest and no spin. η is that tensor's asymmetry, from 0 to 1, and near 1 the sign of C_Q means little. Q is 2.85783 for ²H, −25.58 for ¹⁷O, 772 for ¹¹⁵In, 107 for ⁷¹Ga and 122 for ⁶⁷Zn, in mb (Pyykkö, Mol. Phys. 116, 1328, 2018), the last good to 8%. The cores are frozen, so their polarisation is left out. The atoms described are any H, any hydroxyl's O, the nearest metal to any H on metal and, where electrons are trapped, the nearby metal or pair of metals whose spheres gain most s electrons in r²SCAN. Beside an H, those must also match the metals that hold the electrons in our DFT code. If that leaves no O or no metal, the most changed one is added, which is that within 4 Å whose 1s level the defect moves most, up or down. In, Ga and Zn count as bonded to O within 2.65, 2.35 and 2.5 Å, and to H within 2.45, 2.2 and 2.25, and H to O within 1.3. Against PySCF's r²SCAN with all electrons in 11 small molecules, the gradients at In, Ga and Zn were on average 10 to 12% too small with the usual potentials, and 2 to 4% with semicore ones, which free the next s and p shells. With either they were about 4% too small at O, and 3% too large at H. In four cells of amorphous InGaZnO₄, semicore potentials raised In's by 10%, Ga's by 9% and Zn's by 4%. No value here is corrected for that. In five defects' cells with the usual potentials, a cutoff of 600 eV or four k-points moved an element's in r²SCAN by under 1% on average. No larger cell was tried, and no second code has repeated a film. Against seven measured couplings of Zn, Ga and O in crystalline oxides and hydroxides, r²SCAN's median miss was 20%, which misses our bar of 15%, LAK's 20% and HSE06's 18%. r²SCAN's were 20 to 26% too small at three Ga, 43% at the one Zn, and up to 17% too large at three O. With semicore potentials, which we tried afterwards, its median miss was 18%. We found none at In or H, or in a film."], "members": [{"note": "Its form is of a sort that in HSE06 is almost never as stable as charge +1, except in Ga-rich films with no In.", "r²SCAN": 0.287, "LAK": 0.287, "HSE06": 0.288}, {"note": "Its form is of a sort that in HSE06 is almost never as stable as charge +1, except in Ga-rich films with no In.", "r²SCAN": 0.165, "LAK": 0.161, "HSE06": 0.165}, {"note": "Its form is of a sort that in HSE06 is almost never as stable as charge +1, except in Ga-rich films with no In.", "r²SCAN": 0.288, "LAK": 0.288, "HSE06": 0.29}, {"note": "Its form is of a sort that in HSE06 is almost never as stable as charge +1, except in Ga-rich films with no In.", "r²SCAN": 0.177, "LAK": 0.175, "HSE06": 0.178}, {"note": "Its form leaves a lasting rearrangement of the film. Its form is of a sort that in HSE06 is almost never as stable as charge +1, except in Ga-rich films with no In.", "r²SCAN": 0.295, "LAK": 0.294, "HSE06": 0.297}, {"note": "Its form lies over another that a wider search found at its site. Its form is of a sort that in HSE06 is almost never as stable as charge +1, except in Ga-rich films with no In.", "r²SCAN": 0.131, "LAK": 0.125, "HSE06": 0.13}, {"note": "Its form is shallow in r²SCAN, and may ionise in a larger cell. Its form lies over another that a wider search found at its site. Its form is of a sort that in HSE06 is almost never as stable as charge +1, except in Ga-rich films with no In.", "r²SCAN": 0.268, "HSE06": 0.269}, {"note": "Its form is shallow in r²SCAN, and may ionise in a larger cell. Its form is of a sort that in HSE06 is almost never as stable as charge +1, except in Ga-rich films with no In.", "r²SCAN": 0.209, "LAK": 0.207, "HSE06": 0.21}, {"note": "Its form is of a sort that in HSE06 is almost never as stable as charge +1, except in Ga-rich films with no In.", "r²SCAN": 0.185, "LAK": 0.183, "HSE06": 0.185}, {"note": "Its form is shallow in r²SCAN, and may ionise in a larger cell. Its form is of a sort that in HSE06 is almost never as stable as charge +1, except in Ga-rich films with no In.", "r²SCAN": 0.258, "LAK": 0.257, "HSE06": 0.26}, {"note": "Its form leaves a lasting rearrangement of the film. Its form is of a sort that in HSE06 is almost never as stable as charge +1, except in Ga-rich films with no In. Its form relaxes to another structure in HSE06.", "r²SCAN": 0.25, "LAK": 0.249, "HSE06": 0.251}, {"note": "Its form leaves a lasting rearrangement of the film. Its form lies over another that a wider search found at its site. Its form is of a sort that in HSE06 is almost never as stable as charge +1, except in Ga-rich films with no In.", "r²SCAN": 0.297, "LAK": 0.298, "HSE06": 0.299}, {"note": "Its form leaves a lasting rearrangement of the film. Its form is of a sort that in HSE06 is almost never as stable as charge +1, except in Ga-rich films with no In.", "r²SCAN": 0.268, "HSE06": 0.269}, {"note": "Its form leaves a lasting rearrangement of the film. Its form is of a sort that in HSE06 is almost never as stable as charge +1, except in Ga-rich films with no In.", "r²SCAN": 0.294, "LAK": 0.294, "HSE06": 0.295}, {"note": "Its form leaves a lasting rearrangement of the film. Its form lies over another that a wider search found at its site. Its form is of a sort that in HSE06 is almost never as stable as charge +1, except in Ga-rich films with no In.", "r²SCAN": 0.134, "LAK": 0.128, "HSE06": 0.133}, {"note": "Its form leaves a lasting rearrangement of the film. Its form is of a sort that in HSE06 is almost never as stable as charge +1, except in Ga-rich films with no In.", "r²SCAN": 0.119, "LAK": 0.112, "HSE06": 0.118}, {"note": "Its form is shallow in r²SCAN, and may ionise in a larger cell. Its form leaves a lasting rearrangement of the film. Its form is of a sort that in HSE06 is almost never as stable as charge +1, except in Ga-rich films with no In.", "r²SCAN": 0.291, "LAK": 0.291, "HSE06": 0.293}, {"note": "Its form is of a sort that in HSE06 is almost never as stable as charge +1, except in Ga-rich films with no In."}, {"note": "Its form leaves a lasting rearrangement of the film. Its form lies over another that a wider search found at its site. Its form is of a sort that in HSE06 is almost never as stable as charge +1, except in Ga-rich films with no In.", "r²SCAN": 0.248, "LAK": 0.248, "HSE06": 0.249}, {"note": "Its form is of a sort that in HSE06 is almost never as stable as charge +1, except in Ga-rich films with no In.", "r²SCAN": 0.285, "LAK": 0.286, "HSE06": 0.287}, {"note": "Its form is shallow in r²SCAN, and may ionise in a larger cell. Its form leaves a lasting rearrangement of the film. Its form is of a sort that in HSE06 is almost never as stable as charge +1, except in Ga-rich films with no In.", "r²SCAN": 0.197, "LAK": 0.195, "HSE06": 0.197}, {"note": "Its form lies over another that a wider search found at its site. Its form is of a sort that in HSE06 is almost never as stable as charge +1, except in Ga-rich films with no In.", "r²SCAN": 0.259, "LAK": 0.259, "HSE06": 0.261}, {"note": "Its form leaves a lasting rearrangement of the film. Its form is of a sort that in HSE06 is almost never as stable as charge +1, except in Ga-rich films with no In.", "r²SCAN": 0.266, "LAK": 0.266}, {"note": "Its form leaves a lasting rearrangement of the film. Its form lies over another that a wider search found at its site. Its form is of a sort that in HSE06 is almost never as stable as charge +1, except in Ga-rich films with no In."}, {"note": "Its form lies over another that a wider search found at its site. Its form is of a sort that in HSE06 is almost never as stable as charge +1, except in Ga-rich films with no In.", "r²SCAN": 0.255, "LAK": 0.254, "HSE06": 0.256}, {"note": "Its form leaves a lasting rearrangement of the film. Its form is of a sort that in HSE06 is almost never as stable as charge +1, except in Ga-rich films with no In.", "r²SCAN": 0.13, "LAK": 0.125, "HSE06": 0.129}, {"note": "Its form is shallow in r²SCAN, and may ionise in a larger cell. Its form is of a sort that in HSE06 is almost never as stable as charge +1, except in Ga-rich films with no In.", "r²SCAN": 0.204, "LAK": 0.203, "HSE06": 0.206}, {"note": "Its form leaves a lasting rearrangement of the film. Its form is of a sort that in HSE06 is almost never as stable as charge +1, except in Ga-rich films with no In.", "r²SCAN": 0.271, "LAK": 0.27, "HSE06": 0.272}, {"note": "Its form lies over another that a wider search found at its site. Its form is of a sort that in HSE06 is almost never as stable as charge +1, except in Ga-rich films with no In.", "r²SCAN": 0.282, "LAK": 0.282, "HSE06": 0.284}, {"note": "Its form leaves a lasting rearrangement of the film. Its form is of a sort that in HSE06 is almost never as stable as charge +1, except in Ga-rich films with no In.", "r²SCAN": 0.297, "LAK": 0.298, "HSE06": 0.298}, {"note": "Its form leaves a lasting rearrangement of the film. Its form lies over another that a wider search found at its site. Its form is of a sort that in HSE06 is almost never as stable as charge +1, except in Ga-rich films with no In.", "r²SCAN": 0.276, "LAK": 0.276, "HSE06": 0.277}, {"note": "Its form is shallow in r²SCAN, and may ionise in a larger cell. Its form leaves a lasting rearrangement of the film. Its form is of a sort that in HSE06 is almost never as stable as charge +1, except in Ga-rich films with no In.", "r²SCAN": 0.205, "LAK": 0.204, "HSE06": 0.206}]}, {"quantity": "the size of ²H's C_Q at a hydroxyl's H at charge +1, in MHz", "methods_and_checks": ["Plane-wave PAW DFT in VASP 6.6.1, with the potentials In_d, Ga_d_GW, Zn, O and H, at 450 eV, in a periodic amorphous cell of about 72 metal atoms, made self-consistent at the one k-point (¼, ¼, ¼). Each run begins with a rough one in PBEsol, which in a charged cell gives a BRMIX warning, as it starts from neutral atoms. Every run is a single point at a structure that r²SCAN relaxed in our DFT code, in a cell that a learned potential had quenched. A defect's structure is a minimum from a search about one site. It needn't be the lowest there, nor its charge the stable one. The cell has one defect for about 100 O, and a uniform background cancels any charge. Its O are matched to the perfect film's by the least movement, which also names any vacant site, and a distance from the defect is from the nearest of that site and its H. r²SCAN and LAK are meta-GGAs, and HSE06 is a screened hybrid. A quadrupole coupling, as NMR sees it, is C_Q = eQV_zz/h, where V_zz is the largest principal value in size of the electric field gradient at the nucleus, with the atoms at rest and no spin. η is that tensor's asymmetry, from 0 to 1, and near 1 the sign of C_Q means little. Q is 2.85783 for ²H, −25.58 for ¹⁷O, 772 for ¹¹⁵In, 107 for ⁷¹Ga and 122 for ⁶⁷Zn, in mb (Pyykkö, Mol. Phys. 116, 1328, 2018), the last good to 8%. The cores are frozen, so their polarisation is left out. The atoms described are any H, any hydroxyl's O, the nearest metal to any H on metal and, where electrons are trapped, the nearby metal or pair of metals whose spheres gain most s electrons in r²SCAN. Beside an H, those must also match the metals that hold the electrons in our DFT code. If that leaves no O or no metal, the most changed one is added, which is that within 4 Å whose 1s level the defect moves most, up or down. In, Ga and Zn count as bonded to O within 2.65, 2.35 and 2.5 Å, and to H within 2.45, 2.2 and 2.25, and H to O within 1.3. Against PySCF's r²SCAN with all electrons in 11 small molecules, the gradients at In, Ga and Zn were on average 10 to 12% too small with the usual potentials, and 2 to 4% with semicore ones, which free the next s and p shells. With either they were about 4% too small at O, and 3% too large at H. In four cells of amorphous InGaZnO₄, semicore potentials raised In's by 10%, Ga's by 9% and Zn's by 4%. No value here is corrected for that. In five defects' cells with the usual potentials, a cutoff of 600 eV or four k-points moved an element's in r²SCAN by under 1% on average. No larger cell was tried, and no second code has repeated a film. Against seven measured couplings of Zn, Ga and O in crystalline oxides and hydroxides, r²SCAN's median miss was 20%, which misses our bar of 15%, LAK's 20% and HSE06's 18%. r²SCAN's were 20 to 26% too small at three Ga, 43% at the one Zn, and up to 17% too large at three O. With semicore potentials, which we tried afterwards, its median miss was 18%. We found none at In or H, or in a film."], "members": [{"r²SCAN": 0.248, "LAK": 0.247, "HSE06": 0.249}, {"note": "Its form leaves a lasting rearrangement of the film.", "r²SCAN": 0.218, "LAK": 0.217, "HSE06": 0.219}, {"note": "Its form leaves a lasting rearrangement of the film.", "r²SCAN": 0.283, "LAK": 0.283, "HSE06": 0.284}, {"r²SCAN": 0.281, "LAK": 0.281, "HSE06": 0.282}, {"note": "Its form leaves a lasting rearrangement of the film. Its form lies over another that a wider search found at its site.", "r²SCAN": 0.257, "LAK": 0.256, "HSE06": 0.258}, {"note": "Its form leaves a lasting rearrangement of the film.", "LAK": 0.185}, {"note": "Its form leaves a lasting rearrangement of the film.", "r²SCAN": 0.281, "LAK": 0.281, "HSE06": 0.282}, {"r²SCAN": 0.288, "LAK": 0.289, "HSE06": 0.29}, {"r²SCAN": 0.25, "LAK": 0.249, "HSE06": 0.252}, {"note": "Its form leaves a lasting rearrangement of the film.", "r²SCAN": 0.247, "LAK": 0.246, "HSE06": 0.248}, {"r²SCAN": 0.275, "LAK": 0.274, "HSE06": 0.276}, {"note": "Its form leaves a lasting rearrangement of the film.", "r²SCAN": 0.255, "LAK": 0.253, "HSE06": 0.256}, {"note": "Its form leaves a lasting rearrangement of the film.", "r²SCAN": 0.246, "LAK": 0.245, "HSE06": 0.248}, {"r²SCAN": 0.23, "LAK": 0.229, "HSE06": 0.231}, {"note": "Its form leaves a lasting rearrangement of the film.", "r²SCAN": 0.236, "LAK": 0.235, "HSE06": 0.236}, {"r²SCAN": 0.144, "LAK": 0.139, "HSE06": 0.143}, {"note": "Its form leaves a lasting rearrangement of the film.", "r²SCAN": 0.274, "LAK": 0.274, "HSE06": 0.275}, {"note": "Its form leaves a lasting rearrangement of the film.", "r²SCAN": 0.221, "LAK": 0.219, "HSE06": 0.221}, {"r²SCAN": 0.28, "LAK": 0.281, "HSE06": 0.281}, {"r²SCAN": 0.166, "LAK": 0.162, "HSE06": 0.165}, {"r²SCAN": 0.121, "LAK": 0.117, "HSE06": 0.12}, {"r²SCAN": 0.207, "LAK": 0.205, "HSE06": 0.207}, {"note": "Its form leaves a lasting rearrangement of the film.", "r²SCAN": 0.197, "LAK": 0.195, "HSE06": 0.197}, {"note": "Its form leaves a lasting rearrangement of the film.", "r²SCAN": 0.266, "LAK": 0.266, "HSE06": 0.268}, {"r²SCAN": 0.293, "LAK": 0.294, "HSE06": 0.295}, {"note": "Its form leaves a lasting rearrangement of the film.", "r²SCAN": 0.23, "LAK": 0.229, "HSE06": 0.232}]}, {"quantity": "the size of ¹⁷O's C_Q at a hydroxyl's O at charge −1 (with two electrons trapped on metals), in MHz", "methods_and_checks": ["Plane-wave PAW DFT in VASP 6.6.1, with the potentials In_d, Ga_d_GW, Zn, O and H, at 450 eV, in a periodic amorphous cell of about 72 metal atoms, made self-consistent at the one k-point (¼, ¼, ¼). Each run begins with a rough one in PBEsol, which in a charged cell gives a BRMIX warning, as it starts from neutral atoms. Every run is a single point at a structure that r²SCAN relaxed in our DFT code, in a cell that a learned potential had quenched. A defect's structure is a minimum from a search about one site. It needn't be the lowest there, nor its charge the stable one. The cell has one defect for about 100 O, and a uniform background cancels any charge. Its O are matched to the perfect film's by the least movement, which also names any vacant site, and a distance from the defect is from the nearest of that site and its H. r²SCAN and LAK are meta-GGAs, and HSE06 is a screened hybrid. A quadrupole coupling, as NMR sees it, is C_Q = eQV_zz/h, where V_zz is the largest principal value in size of the electric field gradient at the nucleus, with the atoms at rest and no spin. η is that tensor's asymmetry, from 0 to 1, and near 1 the sign of C_Q means little. Q is 2.85783 for ²H, −25.58 for ¹⁷O, 772 for ¹¹⁵In, 107 for ⁷¹Ga and 122 for ⁶⁷Zn, in mb (Pyykkö, Mol. Phys. 116, 1328, 2018), the last good to 8%. The cores are frozen, so their polarisation is left out. The atoms described are any H, any hydroxyl's O, the nearest metal to any H on metal and, where electrons are trapped, the nearby metal or pair of metals whose spheres gain most s electrons in r²SCAN. Beside an H, those must also match the metals that hold the electrons in our DFT code. If that leaves no O or no metal, the most changed one is added, which is that within 4 Å whose 1s level the defect moves most, up or down. In, Ga and Zn count as bonded to O within 2.65, 2.35 and 2.5 Å, and to H within 2.45, 2.2 and 2.25, and H to O within 1.3. Against PySCF's r²SCAN with all electrons in 11 small molecules, the gradients at In, Ga and Zn were on average 10 to 12% too small with the usual potentials, and 2 to 4% with semicore ones, which free the next s and p shells. With either they were about 4% too small at O, and 3% too large at H. In four cells of amorphous InGaZnO₄, semicore potentials raised In's by 10%, Ga's by 9% and Zn's by 4%. No value here is corrected for that. In five defects' cells with the usual potentials, a cutoff of 600 eV or four k-points moved an element's in r²SCAN by under 1% on average. No larger cell was tried, and no second code has repeated a film. Against seven measured couplings of Zn, Ga and O in crystalline oxides and hydroxides, r²SCAN's median miss was 20%, which misses our bar of 15%, LAK's 20% and HSE06's 18%. r²SCAN's were 20 to 26% too small at three Ga, 43% at the one Zn, and up to 17% too large at three O. With semicore potentials, which we tried afterwards, its median miss was 18%. We found none at In or H, or in a film."], "members": [{"member": "cell 1, site 108, O 143 (Zn3)", "note": "Its form is of a sort that in HSE06 is almost never as stable as charge +1, except in Ga-rich films with no In.", "r²SCAN": 6.28, "LAK": 6.61, "HSE06": 6.31}, {"member": "cell 1, site 117, O 99 (GaZn)", "note": "Its form is of a sort that in HSE06 is almost never as stable as charge +1, except in Ga-rich films with no In.", "r²SCAN": 5.22, "LAK": 5.07, "HSE06": 5.43}, {"member": "cell 1, site 123, O 93 (GaZn)", "note": "Its form is of a sort that in HSE06 is almost never as stable as charge +1, except in Ga-rich films with no In.", "r²SCAN": 6.44, "LAK": 6.81, "HSE06": 6.41}, {"member": "cell 1, site 154, O 81 (Ga2)", "note": "Its form is of a sort that in HSE06 is almost never as stable as charge +1, except in Ga-rich films with no In.", "r²SCAN": 5.54, "LAK": 5.42, "HSE06": 5.7}, {"member": "cell 2, site 108, O 136 (Zn2)", "note": "Its form leaves a lasting rearrangement of the film. Its form is of a sort that in HSE06 is almost never as stable as charge +1, except in Ga-rich films with no In.", "r²SCAN": 6.08, "LAK": 6.29, "HSE06": 6.13}, {"member": "cell 2, site 131, O 79 (GaZn2)", "note": "Its form lies over another that a wider search found at its site. Its form is of a sort that in HSE06 is almost never as stable as charge +1, except in Ga-rich films with no In.", "r²SCAN": 2.96, "LAK": 3.0, "HSE06": 2.99}, {"member": "cell 2, site 134, O 138 (Zn2)", "note": "Its form is shallow in r²SCAN, and may ionise in a larger cell. Its form lies over another that a wider search found at its site. Its form is of a sort that in HSE06 is almost never as stable as charge +1, except in Ga-rich films with no In.", "r²SCAN": 6.61, "LAK": 6.65, "HSE06": 6.72}, {"member": "cell 2, site 95, O 146 (GaZn2)", "note": "Its form is shallow in r²SCAN, and may ionise in a larger cell. Its form is of a sort that in HSE06 is almost never as stable as charge +1, except in Ga-rich films with no In.", "r²SCAN": 6.16, "LAK": 6.09, "HSE06": 6.21}, {"member": "cell 3, site 113, O 139 (GaZn2)", "note": "Its form is of a sort that in HSE06 is almost never as stable as charge +1, except in Ga-rich films with no In.", "r²SCAN": 4.0, "LAK": 4.23, "HSE06": 4.09}, {"member": "cell 3, site 124, O 124 (GaZn)", "note": "Its form is shallow in r²SCAN, and may ionise in a larger cell. Its form is of a sort that in HSE06 is almost never as stable as charge +1, except in Ga-rich films with no In.", "r²SCAN": 6.94, "LAK": 6.85, "HSE06": 7.14}, {"member": "cell 3, site 128, O 117 (GaZn2)", "note": "Its form leaves a lasting rearrangement of the film. Its form is of a sort that in HSE06 is almost never as stable as charge +1, except in Ga-rich films with no In. Its form relaxes to another structure in HSE06.", "r²SCAN": 5.72, "LAK": 5.99, "HSE06": 5.78}, {"member": "cell 3, site 96, O 127 (Zn3)", "note": "Its form leaves a lasting rearrangement of the film. Its form lies over another that a wider search found at its site. Its form is of a sort that in HSE06 is almost never as stable as charge +1, except in Ga-rich films with no In.", "HSE06": 6.66}, {"member": "cell 3, site 96, from a search of the whole cell, O 98 (GaZn2)", "note": "Its form leaves a lasting rearrangement of the film. Its form is of a sort that in HSE06 is almost never as stable as charge +1, except in Ga-rich films with no In.", "r²SCAN": 6.26, "LAK": 6.42, "HSE06": 6.36}, {"member": "cell 4, site 104, O 93 (Zn3)", "note": "Its form leaves a lasting rearrangement of the film. Its form is of a sort that in HSE06 is almost never as stable as charge +1, except in Ga-rich films with no In.", "r²SCAN": 6.77, "LAK": 7.01}, {"member": "cell 4, site 120, O 149 (Zn3)", "note": "Its form leaves a lasting rearrangement of the film. Its form lies over another that a wider search found at its site. Its form is of a sort that in HSE06 is almost never as stable as charge +1, except in Ga-rich films with no In.", "r²SCAN": 4.0, "LAK": 3.98, "HSE06": 4.08}, {"member": "cell 4, site 120, from a search of the whole cell, O 149 (Zn3)", "note": "Its form leaves a lasting rearrangement of the film. Its form is of a sort that in HSE06 is almost never as stable as charge +1, except in Ga-rich films with no In.", "r²SCAN": 3.42, "LAK": 3.43, "HSE06": 3.49}, {"member": "cell 4, site 152, O 127 (Zn3)", "note": "Its form is shallow in r²SCAN, and may ionise in a larger cell. Its form leaves a lasting rearrangement of the film. Its form is of a sort that in HSE06 is almost never as stable as charge +1, except in Ga-rich films with no In.", "r²SCAN": 5.83, "LAK": 6.21, "HSE06": 5.89}, {"member": "cell 4, site 75, O 87 (Ga2)", "note": "Its form is of a sort that in HSE06 is almost never as stable as charge +1, except in Ga-rich films with no In."}, {"member": "cell 5, site 113, O 134 (GaZn2)", "note": "Its form leaves a lasting rearrangement of the film. Its form lies over another that a wider search found at its site. Its form is of a sort that in HSE06 is almost never as stable as charge +1, except in Ga-rich films with no In.", "r²SCAN": 5.26, "LAK": 5.59, "HSE06": 5.24}, {"member": "cell 5, site 116, O 131 (GaZn)", "note": "Its form is of a sort that in HSE06 is almost never as stable as charge +1, except in Ga-rich films with no In.", "r²SCAN": 6.18, "LAK": 6.47, "HSE06": 6.18}, {"member": "cell 5, site 126, O 127 (Zn3)", "note": "Its form is shallow in r²SCAN, and may ionise in a larger cell. Its form leaves a lasting rearrangement of the film. Its form is of a sort that in HSE06 is almost never as stable as charge +1, except in Ga-rich films with no In.", "r²SCAN": 4.65, "LAK": 4.94, "HSE06": 4.74}, {"member": "cell 5, site 138, O 112 (Zn2)", "note": "Its form lies over another that a wider search found at its site. Its form is of a sort that in HSE06 is almost never as stable as charge +1, except in Ga-rich films with no In.", "r²SCAN": 5.53, "LAK": 5.43, "HSE06": 5.65}, {"note": "Its form leaves a lasting rearrangement of the film. Its form is of a sort that in HSE06 is almost never as stable as charge +1, except in Ga-rich films with no In.", "r²SCAN": 6.42, "LAK": 6.64, "HSE06": 6.5}, {"note": "Its form leaves a lasting rearrangement of the film. Its form lies over another that a wider search found at its site. Its form is of a sort that in HSE06 is almost never as stable as charge +1, except in Ga-rich films with no In."}, {"member": "cell 6, site 73, O 148 (GaZn2)", "note": "Its form lies over another that a wider search found at its site. Its form is of a sort that in HSE06 is almost never as stable as charge +1, except in Ga-rich films with no In.", "r²SCAN": 5.43, "LAK": 5.7, "HSE06": 5.39}, {"member": "cell 6, site 73, from a search of the whole cell, O 148 (GaZn2)", "note": "Its form leaves a lasting rearrangement of the film. Its form is of a sort that in HSE06 is almost never as stable as charge +1, except in Ga-rich films with no In.", "r²SCAN": 2.73, "LAK": 2.68, "HSE06": 2.83}, {"member": "cell 6, site 99, O 130 (GaZn2)", "note": "Its form is shallow in r²SCAN, and may ionise in a larger cell. Its form is of a sort that in HSE06 is almost never as stable as charge +1, except in Ga-rich films with no In.", "r²SCAN": 3.93, "LAK": 4.19, "HSE06": 4.04}, {"member": "cell 7, site 107, O 93 (Zn2)", "note": "Its form leaves a lasting rearrangement of the film. Its form is of a sort that in HSE06 is almost never as stable as charge +1, except in Ga-rich films with no In.", "r²SCAN": 7.18, "LAK": 6.91, "HSE06": 7.35}, {"member": "cell 7, site 122, O 109 (GaZn)", "note": "Its form lies over another that a wider search found at its site. Its form is of a sort that in HSE06 is almost never as stable as charge +1, except in Ga-rich films with no In.", "r²SCAN": 6.55, "LAK": 6.76, "HSE06": 6.61}, {"member": "cell 7, site 122, from a search of the whole cell, O 148 (GaZn2)", "note": "Its form leaves a lasting rearrangement of the film. Its form is of a sort that in HSE06 is almost never as stable as charge +1, except in Ga-rich films with no In.", "r²SCAN": 6.72, "LAK": 7.03, "HSE06": 6.76}, {"member": "cell 7, site 137, O 77 (Zn2)", "note": "Its form leaves a lasting rearrangement of the film. Its form lies over another that a wider search found at its site. Its form is of a sort that in HSE06 is almost never as stable as charge +1, except in Ga-rich films with no In.", "r²SCAN": 6.66, "LAK": 6.85, "HSE06": 6.76}, {"member": "cell 7, site 140, O 113 (Ga2)", "note": "Its form is shallow in r²SCAN, and may ionise in a larger cell. Its form leaves a lasting rearrangement of the film. Its form is of a sort that in HSE06 is almost never as stable as charge +1, except in Ga-rich films with no In.", "r²SCAN": 7.01, "LAK": 6.67, "HSE06": 7.21}]}, {"quantity": "the size of ¹⁷O's C_Q at the most changed O within 4 Å at charge −1, in MHz", "methods_and_checks": ["Plane-wave PAW DFT in VASP 6.6.1, with the potentials In_d, Ga_d_GW, Zn, O and H, at 450 eV, in a periodic amorphous cell of about 72 metal atoms, made self-consistent at the one k-point (¼, ¼, ¼). Each run begins with a rough one in PBEsol, which in a charged cell gives a BRMIX warning, as it starts from neutral atoms. Every run is a single point at a structure that r²SCAN relaxed in our DFT code, in a cell that a learned potential had quenched. A defect's structure is a minimum from a search about one site. It needn't be the lowest there, nor its charge the stable one. The cell has one defect for about 100 O, and a uniform background cancels any charge. Its O are matched to the perfect film's by the least movement, which also names any vacant site, and a distance from the defect is from the nearest of that site and its H. r²SCAN and LAK are meta-GGAs, and HSE06 is a screened hybrid. A quadrupole coupling, as NMR sees it, is C_Q = eQV_zz/h, where V_zz is the largest principal value in size of the electric field gradient at the nucleus, with the atoms at rest and no spin. η is that tensor's asymmetry, from 0 to 1, and near 1 the sign of C_Q means little. Q is 2.85783 for ²H, −25.58 for ¹⁷O, 772 for ¹¹⁵In, 107 for ⁷¹Ga and 122 for ⁶⁷Zn, in mb (Pyykkö, Mol. Phys. 116, 1328, 2018), the last good to 8%. The cores are frozen, so their polarisation is left out. The atoms described are any H, any hydroxyl's O, the nearest metal to any H on metal and, where electrons are trapped, the nearby metal or pair of metals whose spheres gain most s electrons in r²SCAN. Beside an H, those must also match the metals that hold the electrons in our DFT code. If that leaves no O or no metal, the most changed one is added, which is that within 4 Å whose 1s level the defect moves most, up or down. In, Ga and Zn count as bonded to O within 2.65, 2.35 and 2.5 Å, and to H within 2.45, 2.2 and 2.25, and H to O within 1.3. Against PySCF's r²SCAN with all electrons in 11 small molecules, the gradients at In, Ga and Zn were on average 10 to 12% too small with the usual potentials, and 2 to 4% with semicore ones, which free the next s and p shells. With either they were about 4% too small at O, and 3% too large at H. In four cells of amorphous InGaZnO₄, semicore potentials raised In's by 10%, Ga's by 9% and Zn's by 4%. No value here is corrected for that. In five defects' cells with the usual potentials, a cutoff of 600 eV or four k-points moved an element's in r²SCAN by under 1% on average. No larger cell was tried, and no second code has repeated a film. Against seven measured couplings of Zn, Ga and O in crystalline oxides and hydroxides, r²SCAN's median miss was 20%, which misses our bar of 15%, LAK's 20% and HSE06's 18%. r²SCAN's were 20 to 26% too small at three Ga, 43% at the one Zn, and up to 17% too large at three O. With semicore potentials, which we tried afterwards, its median miss was 18%. We found none at In or H, or in a film."], "members": [{"member": "cell 1, site 108, O 148 (Ga2Zn2)", "note": "Its form is of a sort that usually isn't the lowest at this charge.", "r²SCAN": 1.36, "LAK": 1.23, "HSE06": 1.43}, {"member": "cell 1, site 117, O 89 (GaZn3)", "note": "Its form is of a sort that usually isn't the lowest at this charge.", "r²SCAN": 2.68, "LAK": 2.64, "HSE06": 2.77}, {"member": "cell 1, site 123, O 136 (Ga2Zn)", "note": "Its form is of a sort that usually isn't the lowest at this charge.", "r²SCAN": 6.03, "LAK": 5.73, "HSE06": 6.18}, {"member": "cell 1, site 154, O 126 (GaZn2)", "note": "Its form leaves a lasting rearrangement of the film. Its form is of a sort that usually isn't the lowest at this charge.", "r²SCAN": 6.29, "LAK": 5.96, "HSE06": 6.41}, {"member": "cell 2, site 108, O 94 (GaZn2)", "note": "Its form leaves a lasting rearrangement of the film. Its form is of a sort that usually isn't the lowest at this charge.", "r²SCAN": 6.1, "LAK": 5.86, "HSE06": 6.18}, {"member": "cell 2, site 131, O 98 (Ga2Zn)", "note": "Its form is of a sort that usually isn't the lowest at this charge.", "r²SCAN": 6.37, "LAK": 6.05, "HSE06": 6.52}, {"member": "cell 2, site 134, O 113 (GaZn2)", "note": "Its form is of a sort that usually isn't the lowest at this charge.", "r²SCAN": 4.13, "LAK": 3.99, "HSE06": 4.24}, {"member": "cell 2, site 95, O 123 (Zn4)", "note": "Its form is of a sort that usually isn't the lowest at this charge.", "r²SCAN": 2.92, "LAK": 2.77, "HSE06": 3.03}, {"member": "cell 3, site 113, O 140 (Zn4)", "note": "Its form is of a sort that usually isn't the lowest at this charge.", "r²SCAN": 3.07, "LAK": 2.94, "HSE06": 3.16}, {"member": "cell 3, site 124, O 124 (Ga2Zn)", "note": "Its form leaves a lasting rearrangement of the film. Its form is of a sort that usually isn't the lowest at this charge.", "r²SCAN": 5.25, "LAK": 4.99, "HSE06": 5.44}, {"member": "cell 3, site 128, O 120 (Ga2Zn)", "note": "Its form leaves a lasting rearrangement of the film. Its form is of a sort that usually isn't the lowest at this charge.", "r²SCAN": 4.36, "LAK": 4.19, "HSE06": 4.48}, {"member": "cell 3, site 96, O 84 (GaZn2)", "note": "Its form leaves a lasting rearrangement of the film. Its form is of a sort that usually isn't the lowest at this charge.", "r²SCAN": 4.18, "LAK": 3.93, "HSE06": 4.34}, {"member": "cell 4, site 104, O 125 (Zn4)", "note": "Its form leaves a lasting rearrangement of the film. Its form is of a sort that usually isn't the lowest at this charge.", "r²SCAN": 1.87, "LAK": 1.85, "HSE06": 1.88}, {"member": "cell 4, site 120, O 137 (GaZn2)", "note": "Its form is of a sort that usually isn't the lowest at this charge.", "LAK": 4.51}, {"member": "cell 4, site 152, O 110 (GaZn2)", "note": "Its form leaves a lasting rearrangement of the film. Its form is of a sort that usually isn't the lowest at this charge.", "r²SCAN": 5.0, "LAK": 4.78, "HSE06": 5.11}, {"member": "cell 4, site 75, O 75 (Ga3)", "note": "Its form leaves a lasting rearrangement of the film. Its form lies over another that a wider search found at its site. Its form is of a sort that usually isn't the lowest at this charge.", "r²SCAN": 5.57, "LAK": 5.17, "HSE06": 5.79}, {"member": "cell 4, site 75, from a later search, O 72 (GaZn3)", "note": "Its form is of a sort that usually isn't the lowest at this charge.", "r²SCAN": 2.23, "LAK": 2.11, "HSE06": 2.33}, {"member": "cell 5, site 113, O 102 (Ga2Zn2)", "note": "Its form leaves a lasting rearrangement of the film. Its form is of a sort that usually isn't the lowest at this charge.", "r²SCAN": 2.38, "LAK": 2.29, "HSE06": 2.5}, {"member": "cell 5, site 116, O 143 (GaZn3)", "note": "Its form is of a sort that usually isn't the lowest at this charge.", "r²SCAN": 2.21, "LAK": 2.16, "HSE06": 2.22}, {"member": "cell 5, site 126, O 132 (Ga2Zn)", "note": "Its form is of a sort that usually isn't the lowest at this charge.", "r²SCAN": 3.85, "LAK": 3.54, "HSE06": 4.01}, {"member": "cell 5, site 138, O 138 (GaZn3)", "note": "Its form is of a sort that usually isn't the lowest at this charge.", "r²SCAN": 3.76, "LAK": 3.64, "HSE06": 3.91}, {"note": "Its form leaves a lasting rearrangement of the film. Its form is of a sort that usually isn't the lowest at this charge.", "r²SCAN": 2.96, "LAK": 2.71, "HSE06": 3.11}, {"note": "Its form is of a sort that usually isn't the lowest at this charge.", "r²SCAN": 2.36, "LAK": 2.22, "HSE06": 2.47}, {"member": "cell 6, site 73, O 88 (Ga2Zn)", "note": "Its form is of a sort that usually isn't the lowest at this charge.", "r²SCAN": 5.91, "LAK": 5.49, "HSE06": 6.1}, {"member": "cell 6, site 99, O 142 (GaZn2)", "note": "Its form leaves a lasting rearrangement of the film. Its form is of a sort that usually isn't the lowest at this charge.", "r²SCAN": 6.33, "LAK": 6.06, "HSE06": 6.48}, {"note": "Its form leaves a lasting rearrangement of the film. Its form is of a sort that usually isn't the lowest at this charge.", "r²SCAN": 3.42, "LAK": 3.24, "HSE06": 3.53}, {"member": "cell 7, site 122, O 142 (GaZn2)", "note": "Its form leaves a lasting rearrangement of the film. Its form is of a sort that usually isn't the lowest at this charge.", "r²SCAN": 5.46, "LAK": 5.14, "HSE06": 5.63}, {"member": "cell 7, site 137, O 153 (GaZn3)", "note": "Its form is of a sort that usually isn't the lowest at this charge.", "r²SCAN": 3.8, "LAK": 3.62, "HSE06": 3.97}, {"member": "cell 7, site 140, O 79 (GaZn3)", "note": "Its form is of a sort that usually isn't the lowest at this charge.", "r²SCAN": 2.87, "LAK": 2.81, "HSE06": 2.9}]}, {"quantity": "the size of ¹⁷O's C_Q at a hydroxyl's O at charge +1, in MHz", "methods_and_checks": ["Plane-wave PAW DFT in VASP 6.6.1, with the potentials In_d, Ga_d_GW, Zn, O and H, at 450 eV, in a periodic amorphous cell of about 72 metal atoms, made self-consistent at the one k-point (¼, ¼, ¼). Each run begins with a rough one in PBEsol, which in a charged cell gives a BRMIX warning, as it starts from neutral atoms. Every run is a single point at a structure that r²SCAN relaxed in our DFT code, in a cell that a learned potential had quenched. A defect's structure is a minimum from a search about one site. It needn't be the lowest there, nor its charge the stable one. The cell has one defect for about 100 O, and a uniform background cancels any charge. Its O are matched to the perfect film's by the least movement, which also names any vacant site, and a distance from the defect is from the nearest of that site and its H. r²SCAN and LAK are meta-GGAs, and HSE06 is a screened hybrid. A quadrupole coupling, as NMR sees it, is C_Q = eQV_zz/h, where V_zz is the largest principal value in size of the electric field gradient at the nucleus, with the atoms at rest and no spin. η is that tensor's asymmetry, from 0 to 1, and near 1 the sign of C_Q means little. Q is 2.85783 for ²H, −25.58 for ¹⁷O, 772 for ¹¹⁵In, 107 for ⁷¹Ga and 122 for ⁶⁷Zn, in mb (Pyykkö, Mol. Phys. 116, 1328, 2018), the last good to 8%. The cores are frozen, so their polarisation is left out. The atoms described are any H, any hydroxyl's O, the nearest metal to any H on metal and, where electrons are trapped, the nearby metal or pair of metals whose spheres gain most s electrons in r²SCAN. Beside an H, those must also match the metals that hold the electrons in our DFT code. If that leaves no O or no metal, the most changed one is added, which is that within 4 Å whose 1s level the defect moves most, up or down. In, Ga and Zn count as bonded to O within 2.65, 2.35 and 2.5 Å, and to H within 2.45, 2.2 and 2.25, and H to O within 1.3. Against PySCF's r²SCAN with all electrons in 11 small molecules, the gradients at In, Ga and Zn were on average 10 to 12% too small with the usual potentials, and 2 to 4% with semicore ones, which free the next s and p shells. With either they were about 4% too small at O, and 3% too large at H. In four cells of amorphous InGaZnO₄, semicore potentials raised In's by 10%, Ga's by 9% and Zn's by 4%. No value here is corrected for that. In five defects' cells with the usual potentials, a cutoff of 600 eV or four k-points moved an element's in r²SCAN by under 1% on average. No larger cell was tried, and no second code has repeated a film. Against seven measured couplings of Zn, Ga and O in crystalline oxides and hydroxides, r²SCAN's median miss was 20%, which misses our bar of 15%, LAK's 20% and HSE06's 18%. r²SCAN's were 20 to 26% too small at three Ga, 43% at the one Zn, and up to 17% too large at three O. With semicore potentials, which we tried afterwards, its median miss was 18%. We found none at In or H, or in a film."], "members": [{"member": "cell 1, site 108, O 80 (Zn3)", "r²SCAN": 5.02, "LAK": 5.42, "HSE06": 5.04}, {"member": "cell 1, site 117, O 99 (GaZn)", "note": "Its form leaves a lasting rearrangement of the film.", "r²SCAN": 5.56, "LAK": 5.45, "HSE06": 5.74}, {"member": "cell 1, site 123, O 86 (Zn3)", "note": "Its form leaves a lasting rearrangement of the film.", "r²SCAN": 6.14, "LAK": 6.43, "HSE06": 6.2}, {"member": "cell 1, site 154, O 79 (Zn3)", "r²SCAN": 6.11, "LAK": 6.46, "HSE06": 6.16}, {"member": "cell 2, site 108, O 88 (GaZn)", "note": "Its form leaves a lasting rearrangement of the film. Its form lies over another that a wider search found at its site.", "r²SCAN": 6.63, "LAK": 6.5, "HSE06": 6.75}, {"member": "cell 2, site 131, O 122 (GaZn2)", "note": "Its form leaves a lasting rearrangement of the film.", "r²SCAN": 4.58, "LAK": 4.82, "HSE06": 4.64}, {"member": "cell 2, site 134, O 138 (Zn2)", "note": "Its form leaves a lasting rearrangement of the film.", "HSE06": 6.74}, {"member": "cell 2, site 95, O 95 (GaZn2)", "r²SCAN": 6.08, "LAK": 6.37, "HSE06": 6.09}, {"member": "cell 3, site 113, O 119 (Zn3)", "r²SCAN": 5.19, "LAK": 5.58, "HSE06": 5.24}, {"member": "cell 3, site 124, O 125 (Ga2Zn)", "note": "Its form leaves a lasting rearrangement of the film.", "r²SCAN": 5.67, "LAK": 5.93, "HSE06": 5.75}, {"member": "cell 3, site 128, O 117 (GaZn2)", "r²SCAN": 6.42, "LAK": 6.59, "HSE06": 6.49}, {"member": "cell 3, site 96, O 89 (GaZn2)"}, {"member": "cell 4, site 104, O 123 (GaZn)", "note": "Its form leaves a lasting rearrangement of the film.", "r²SCAN": 6.08, "LAK": 6.38, "HSE06": 6.12}, {"member": "cell 4, site 120, O 137 (Zn3)", "note": "Its form leaves a lasting rearrangement of the film.", "r²SCAN": 4.78, "LAK": 5.13, "HSE06": 4.85}, {"member": "cell 4, site 152, O 126 (Zn2)", "r²SCAN": 6.89, "LAK": 6.61, "HSE06": 7.07}, {"member": "cell 4, site 75, O 124 (GaZn)", "note": "Its form leaves a lasting rearrangement of the film.", "r²SCAN": 7.26, "LAK": 7.0, "HSE06": 7.44}, {"member": "cell 5, site 113, O 105 (GaZn2)", "r²SCAN": 4.47, "LAK": 4.44, "HSE06": 4.58}, {"member": "cell 5, site 116, O 131 (Ga2Zn)", "note": "Its form leaves a lasting rearrangement of the film.", "r²SCAN": 6.92, "LAK": 7.15}, {"member": "cell 5, site 126, O 108 (Zn3)", "note": "Its form leaves a lasting rearrangement of the film.", "r²SCAN": 4.2, "LAK": 4.5, "HSE06": 4.27}, {"member": "cell 5, site 138, O 130 (Zn3)", "r²SCAN": 5.7, "LAK": 6.0, "HSE06": 5.75}, {"member": "cell 6, site 126, O 126 (GaZn2)", "r²SCAN": 4.13, "LAK": 4.25, "HSE06": 4.25}, {"r²SCAN": 5.3, "LAK": 5.17, "HSE06": 5.45}, {"member": "cell 6, site 73, O 100 (GaZn)", "r²SCAN": 5.96, "LAK": 5.74, "HSE06": 6.15}, {"member": "cell 6, site 99, O 95 (GaZn)", "note": "Its form leaves a lasting rearrangement of the film.", "r²SCAN": 6.6, "LAK": 6.41, "HSE06": 6.76}, {"note": "Its form leaves a lasting rearrangement of the film.", "r²SCAN": 6.23, "LAK": 6.26, "HSE06": 6.37}, {"member": "cell 7, site 122, O 129 (Zn3)", "r²SCAN": 6.25, "LAK": 6.58, "HSE06": 6.28}, {"member": "cell 7, site 140, O 89 (Zn3)", "note": "Its form leaves a lasting rearrangement of the film.", "r²SCAN": 5.17, "LAK": 5.53, "HSE06": 5.23}]}, {"quantity": "the size of ⁶⁷Zn's C_Q at the most changed metal within 4 Å at charge +1, in MHz", "methods_and_checks": ["Plane-wave PAW DFT in VASP 6.6.1, with the potentials In_d, Ga_d_GW, Zn, O and H, at 450 eV, in a periodic amorphous cell of about 72 metal atoms, made self-consistent at the one k-point (¼, ¼, ¼). Each run begins with a rough one in PBEsol, which in a charged cell gives a BRMIX warning, as it starts from neutral atoms. Every run is a single point at a structure that r²SCAN relaxed in our DFT code, in a cell that a learned potential had quenched. A defect's structure is a minimum from a search about one site. It needn't be the lowest there, nor its charge the stable one. The cell has one defect for about 100 O, and a uniform background cancels any charge. Its O are matched to the perfect film's by the least movement, which also names any vacant site, and a distance from the defect is from the nearest of that site and its H. r²SCAN and LAK are meta-GGAs, and HSE06 is a screened hybrid. A quadrupole coupling, as NMR sees it, is C_Q = eQV_zz/h, where V_zz is the largest principal value in size of the electric field gradient at the nucleus, with the atoms at rest and no spin. η is that tensor's asymmetry, from 0 to 1, and near 1 the sign of C_Q means little. Q is 2.85783 for ²H, −25.58 for ¹⁷O, 772 for ¹¹⁵In, 107 for ⁷¹Ga and 122 for ⁶⁷Zn, in mb (Pyykkö, Mol. Phys. 116, 1328, 2018), the last good to 8%. The cores are frozen, so their polarisation is left out. The atoms described are any H, any hydroxyl's O, the nearest metal to any H on metal and, where electrons are trapped, the nearby metal or pair of metals whose spheres gain most s electrons in r²SCAN. Beside an H, those must also match the metals that hold the electrons in our DFT code. If that leaves no O or no metal, the most changed one is added, which is that within 4 Å whose 1s level the defect moves most, up or down. In, Ga and Zn count as bonded to O within 2.65, 2.35 and 2.5 Å, and to H within 2.45, 2.2 and 2.25, and H to O within 1.3. Against PySCF's r²SCAN with all electrons in 11 small molecules, the gradients at In, Ga and Zn were on average 10 to 12% too small with the usual potentials, and 2 to 4% with semicore ones, which free the next s and p shells. With either they were about 4% too small at O, and 3% too large at H. In four cells of amorphous InGaZnO₄, semicore potentials raised In's by 10%, Ga's by 9% and Zn's by 4%. No value here is corrected for that. In five defects' cells with the usual potentials, a cutoff of 600 eV or four k-points moved an element's in r²SCAN by under 1% on average. No larger cell was tried, and no second code has repeated a film. Against seven measured couplings of Zn, Ga and O in crystalline oxides and hydroxides, r²SCAN's median miss was 20%, which misses our bar of 15%, LAK's 20% and HSE06's 18%. r²SCAN's were 20 to 26% too small at three Ga, 43% at the one Zn, and up to 17% too large at three O. With semicore potentials, which we tried afterwards, its median miss was 18%. We found none at In or H, or in a film."], "members": [{"member": "cell 1, site 108, Zn 36 (4 O)", "r²SCAN": 22.7, "LAK": 23.1, "HSE06": 22.9}, {"member": "cell 1, site 117, Zn 55 (3 O)", "note": "Its form leaves a lasting rearrangement of the film.", "r²SCAN": 50.1, "LAK": 50.7, "HSE06": 50.9}, {"member": "cell 1, site 154, Zn 28 (4 O)", "r²SCAN": 19.7, "LAK": 20.0, "HSE06": 20.5}, {"member": "cell 3, site 113, Zn 30 (4 O)", "r²SCAN": 20.4, "LAK": 20.7, "HSE06": 21.2}, {"member": "cell 3, site 124, Zn 68 (4 O)", "note": "Its form leaves a lasting rearrangement of the film.", "r²SCAN": 39.1, "LAK": 39.9, "HSE06": 39.8}, {"member": "cell 3, site 96, Zn 64 (5 O)"}, {"member": "cell 4, site 120, Zn 69 (4 O)", "note": "Its form leaves a lasting rearrangement of the film.", "r²SCAN": 15.8, "LAK": 15.9, "HSE06": 16.4}, {"member": "cell 4, site 75, Zn 27 (4 O)", "note": "Its form leaves a lasting rearrangement of the film.", "r²SCAN": 21.5, "LAK": 21.7, "HSE06": 22.4}, {"member": "cell 5, site 116, Zn 54 (4 O)", "note": "Its form leaves a lasting rearrangement of the film.", "r²SCAN": 16.4, "LAK": 16.5, "HSE06": 17.1}, {"member": "cell 5, site 126, Zn 68 (4 O)", "note": "Its form leaves a lasting rearrangement of the film.", "r²SCAN": 32.5, "LAK": 33.2, "HSE06": 32.9}, {"member": "cell 5, site 138, Zn 38 (4 O)", "r²SCAN": 28.8, "LAK": 28.9}, {"member": "cell 6, site 126, Zn 62 (4 O)", "r²SCAN": 23.3}, {"r²SCAN": 21.4, "LAK": 21.6, "HSE06": 22.0}, {"member": "cell 6, site 73, Zn 46 (4 O)", "r²SCAN": 35.1, "LAK": 35.2, "HSE06": 37.1}, {"member": "cell 6, site 99, Zn 41 (4 O)", "note": "Its form leaves a lasting rearrangement of the film.", "r²SCAN": 21.5, "LAK": 21.8, "HSE06": 22.5}, {"member": "cell 7, site 122, Zn 60 (4 O)", "r²SCAN": 27.8, "LAK": 28.5, "HSE06": 28.4}, {"member": "cell 7, site 140, Zn 25 (4 O)", "note": "Its form leaves a lasting rearrangement of the film.", "r²SCAN": 21.2, "LAK": 21.5, "HSE06": 21.6}]}, {"quantity": "the size of ⁶⁷Zn's C_Q at a metal with a share of the trapped electrons at charge −1 (with two electrons trapped on metals), in MHz", "methods_and_checks": ["Plane-wave PAW DFT in VASP 6.6.1, with the potentials In_d, Ga_d_GW, Zn, O and H, at 450 eV, in a periodic amorphous cell of about 72 metal atoms, made self-consistent at the one k-point (¼, ¼, ¼). Each run begins with a rough one in PBEsol, which in a charged cell gives a BRMIX warning, as it starts from neutral atoms. Every run is a single point at a structure that r²SCAN relaxed in our DFT code, in a cell that a learned potential had quenched. A defect's structure is a minimum from a search about one site. It needn't be the lowest there, nor its charge the stable one. The cell has one defect for about 100 O, and a uniform background cancels any charge. Its O are matched to the perfect film's by the least movement, which also names any vacant site, and a distance from the defect is from the nearest of that site and its H. r²SCAN and LAK are meta-GGAs, and HSE06 is a screened hybrid. A quadrupole coupling, as NMR sees it, is C_Q = eQV_zz/h, where V_zz is the largest principal value in size of the electric field gradient at the nucleus, with the atoms at rest and no spin. η is that tensor's asymmetry, from 0 to 1, and near 1 the sign of C_Q means little. Q is 2.85783 for ²H, −25.58 for ¹⁷O, 772 for ¹¹⁵In, 107 for ⁷¹Ga and 122 for ⁶⁷Zn, in mb (Pyykkö, Mol. Phys. 116, 1328, 2018), the last good to 8%. The cores are frozen, so their polarisation is left out. The atoms described are any H, any hydroxyl's O, the nearest metal to any H on metal and, where electrons are trapped, the nearby metal or pair of metals whose spheres gain most s electrons in r²SCAN. Beside an H, those must also match the metals that hold the electrons in our DFT code. If that leaves no O or no metal, the most changed one is added, which is that within 4 Å whose 1s level the defect moves most, up or down. In, Ga and Zn count as bonded to O within 2.65, 2.35 and 2.5 Å, and to H within 2.45, 2.2 and 2.25, and H to O within 1.3. Against PySCF's r²SCAN with all electrons in 11 small molecules, the gradients at In, Ga and Zn were on average 10 to 12% too small with the usual potentials, and 2 to 4% with semicore ones, which free the next s and p shells. With either they were about 4% too small at O, and 3% too large at H. In four cells of amorphous InGaZnO₄, semicore potentials raised In's by 10%, Ga's by 9% and Zn's by 4%. No value here is corrected for that. In five defects' cells with the usual potentials, a cutoff of 600 eV or four k-points moved an element's in r²SCAN by under 1% on average. No larger cell was tried, and no second code has repeated a film. Against seven measured couplings of Zn, Ga and O in crystalline oxides and hydroxides, r²SCAN's median miss was 20%, which misses our bar of 15%, LAK's 20% and HSE06's 18%. r²SCAN's were 20 to 26% too small at three Ga, 43% at the one Zn, and up to 17% too large at three O. With semicore potentials, which we tried afterwards, its median miss was 18%. We found none at In or H, or in a film."], "members": [{"member": "cell 1, site 108, Zn 41 (3 O)", "note": "Its form is of a sort that in HSE06 is almost never as stable as charge +1, except in Ga-rich films with no In.", "r²SCAN": 22.5, "LAK": 23.3, "HSE06": 24.5}, {"member": "cell 1, site 117, Zn 55 (2 O)", "note": "Its form is of a sort that in HSE06 is almost never as stable as charge +1, except in Ga-rich films with no In.", "r²SCAN": 40.8, "LAK": 41.3, "HSE06": 41.3}, {"member": "cell 1, site 117, Zn 70 (3 O)", "note": "Its form is of a sort that in HSE06 is almost never as stable as charge +1, except in Ga-rich films with no In.", "r²SCAN": 24.7, "LAK": 25.4, "HSE06": 26.0}, {"member": "cell 1, site 123, Zn 41 (3 O)", "note": "Its form is of a sort that in HSE06 is almost never as stable as charge +1, except in Ga-rich films with no In.", "r²SCAN": 24.8, "LAK": 25.6, "HSE06": 26.7}, {"member": "cell 1, site 154, Zn 41 (3 O)", "note": "Its form is of a sort that in HSE06 is almost never as stable as charge +1, except in Ga-rich films with no In.", "r²SCAN": 24.0, "LAK": 24.7}, {"member": "cell 2, site 108, Zn 68 (3 O)", "note": "Its form leaves a lasting rearrangement of the film. Its form is of a sort that in HSE06 is almost never as stable as charge +1, except in Ga-rich films with no In.", "r²SCAN": 25.7, "HSE06": 27.2}, {"member": "cell 2, site 131, Zn 31 (3 O)", "note": "Its form lies over another that a wider search found at its site. Its form is of a sort that in HSE06 is almost never as stable as charge +1, except in Ga-rich films with no In.", "r²SCAN": 21.9, "LAK": 22.6, "HSE06": 22.7}, {"member": "cell 2, site 131, Zn 53 (3 O)", "note": "Its form lies over another that a wider search found at its site. Its form is of a sort that in HSE06 is almost never as stable as charge +1, except in Ga-rich films with no In.", "r²SCAN": 18.1, "LAK": 18.1, "HSE06": 18.1}, {"member": "cell 2, site 95, Zn 33 (4 O)", "note": "Its form is shallow in r²SCAN, and may ionise in a larger cell. Its form is of a sort that in HSE06 is almost never as stable as charge +1, except in Ga-rich films with no In.", "r²SCAN": 16.9, "LAK": 17.7, "HSE06": 18.1}, {"member": "cell 3, site 113, Zn 60 (2 O)", "note": "Its form is of a sort that in HSE06 is almost never as stable as charge +1, except in Ga-rich films with no In.", "r²SCAN": 46.6, "LAK": 47.2, "HSE06": 48.8}, {"member": "cell 3, site 124, Zn 24 (3 O)", "note": "Its form is shallow in r²SCAN, and may ionise in a larger cell. Its form is of a sort that in HSE06 is almost never as stable as charge +1, except in Ga-rich films with no In.", "r²SCAN": 20.9, "LAK": 21.7, "HSE06": 23.1}, {"member": "cell 3, site 124, Zn 43 (3 O)", "note": "Its form is shallow in r²SCAN, and may ionise in a larger cell. Its form is of a sort that in HSE06 is almost never as stable as charge +1, except in Ga-rich films with no In.", "r²SCAN": 20.5, "LAK": 21.2, "HSE06": 22.4}, {"member": "cell 3, site 96, Zn 33 (3 O)", "note": "Its form leaves a lasting rearrangement of the film. Its form lies over another that a wider search found at its site. Its form is of a sort that in HSE06 is almost never as stable as charge +1, except in Ga-rich films with no In.", "r²SCAN": 16.2, "LAK": 17.0, "HSE06": 17.9}, {"member": "cell 3, site 96, Zn 37 (3 O)", "note": "Its form leaves a lasting rearrangement of the film. Its form lies over another that a wider search found at its site. Its form is of a sort that in HSE06 is almost never as stable as charge +1, except in Ga-rich films with no In.", "r²SCAN": 23.6, "LAK": 24.4, "HSE06": 25.0}, {"member": "cell 3, site 96, from a search of the whole cell, Zn 66 (3 O)", "note": "Its form leaves a lasting rearrangement of the film. Its form is of a sort that in HSE06 is almost never as stable as charge +1, except in Ga-rich films with no In.", "r²SCAN": 24.7, "LAK": 25.4, "HSE06": 26.6}, {"member": "cell 4, site 104, Zn 40 (2 O)", "note": "Its form leaves a lasting rearrangement of the film. Its form is of a sort that in HSE06 is almost never as stable as charge +1, except in Ga-rich films with no In.", "r²SCAN": 35.0, "LAK": 35.6, "HSE06": 35.6}, {"member": "cell 4, site 104, Zn 56 (3 O)", "note": "Its form leaves a lasting rearrangement of the film. Its form is of a sort that in HSE06 is almost never as stable as charge +1, except in Ga-rich films with no In.", "r²SCAN": 16.6, "LAK": 17.1, "HSE06": 17.4}, {"member": "cell 4, site 120, Zn 29 (3 O)", "note": "Its form leaves a lasting rearrangement of the film. Its form lies over another that a wider search found at its site. Its form is of a sort that in HSE06 is almost never as stable as charge +1, except in Ga-rich films with no In.", "r²SCAN": 19.0, "LAK": 19.8, "HSE06": 20.4}, {"member": "cell 4, site 120, from a search of the whole cell, Zn 29 (3 O)", "note": "Its form leaves a lasting rearrangement of the film. Its form is of a sort that in HSE06 is almost never as stable as charge +1, except in Ga-rich films with no In.", "r²SCAN": 17.8, "LAK": 18.6, "HSE06": 19.2}, {"member": "cell 4, site 152, Zn 68 (3 O)", "note": "Its form is shallow in r²SCAN, and may ionise in a larger cell. Its form leaves a lasting rearrangement of the film. Its form is of a sort that in HSE06 is almost never as stable as charge +1, except in Ga-rich films with no In.", "r²SCAN": 26.1, "LAK": 26.7, "HSE06": 28.1}, {"member": "cell 4, site 75, Zn 46 (3 O)", "note": "Its form is of a sort that in HSE06 is almost never as stable as charge +1, except in Ga-rich films with no In."}, {"member": "cell 5, site 113, Zn 36 (3 O)", "note": "Its form leaves a lasting rearrangement of the film. Its form lies over another that a wider search found at its site. Its form is of a sort that in HSE06 is almost never as stable as charge +1, except in Ga-rich films with no In."}, {"member": "cell 5, site 116, Zn 67 (2 O)", "note": "Its form is of a sort that in HSE06 is almost never as stable as charge +1, except in Ga-rich films with no In.", "r²SCAN": 47.6, "LAK": 48.4, "HSE06": 49.1}, {"member": "cell 5, site 126, Zn 25 (3 O)", "note": "Its form is shallow in r²SCAN, and may ionise in a larger cell. Its form leaves a lasting rearrangement of the film. Its form is of a sort that in HSE06 is almost never as stable as charge +1, except in Ga-rich films with no In.", "r²SCAN": 29.2, "LAK": 29.8, "HSE06": 30.7}, {"member": "cell 5, site 126, Zn 67 (3 O)", "note": "Its form is shallow in r²SCAN, and may ionise in a larger cell. Its form leaves a lasting rearrangement of the film. Its form is of a sort that in HSE06 is almost never as stable as charge +1, except in Ga-rich films with no In.", "r²SCAN": 20.6, "LAK": 21.3, "HSE06": 22.1}, {"member": "cell 5, site 138, Zn 47 (3 O)", "note": "Its form lies over another that a wider search found at its site. Its form is of a sort that in HSE06 is almost never as stable as charge +1, except in Ga-rich films with no In.", "r²SCAN": 13.3, "LAK": 13.6, "HSE06": 13.7}, {"member": "cell 6, site 126, Zn 26 (2 O)", "note": "Its form leaves a lasting rearrangement of the film. Its form is of a sort that in HSE06 is almost never as stable as charge +1, except in Ga-rich films with no In.", "r²SCAN": 43.7, "LAK": 44.4, "HSE06": 44.8}, {"member": "cell 6, site 126, Zn 68 (3 O)", "note": "Its form leaves a lasting rearrangement of the film. Its form is of a sort that in HSE06 is almost never as stable as charge +1, except in Ga-rich films with no In.", "r²SCAN": 24.2, "LAK": 24.6}, {"note": "Its form leaves a lasting rearrangement of the film. Its form lies over another that a wider search found at its site. Its form is of a sort that in HSE06 is almost never as stable as charge +1, except in Ga-rich films with no In."}, {"note": "Its form leaves a lasting rearrangement of the film. Its form lies over another that a wider search found at its site. Its form is of a sort that in HSE06 is almost never as stable as charge +1, except in Ga-rich films with no In."}, {"member": "cell 6, site 73, Zn 29 (2 O)", "note": "Its form lies over another that a wider search found at its site. Its form is of a sort that in HSE06 is almost never as stable as charge +1, except in Ga-rich films with no In.", "r²SCAN": 43.5, "LAK": 43.8, "HSE06": 44.5}, {"member": "cell 6, site 73, from a search of the whole cell, Zn 44 (3 O)", "note": "Its form leaves a lasting rearrangement of the film. Its form is of a sort that in HSE06 is almost never as stable as charge +1, except in Ga-rich films with no In.", "r²SCAN": 18.1, "LAK": 18.8, "HSE06": 19.5}, {"member": "cell 7, site 107, Zn 40 (3 O)", "note": "Its form leaves a lasting rearrangement of the film. Its form is of a sort that in HSE06 is almost never as stable as charge +1, except in Ga-rich films with no In.", "LAK": 24.2, "HSE06": 25.0}, {"member": "cell 7, site 107, Zn 68 (3 O)", "note": "Its form leaves a lasting rearrangement of the film. Its form is of a sort that in HSE06 is almost never as stable as charge +1, except in Ga-rich films with no In.", "r²SCAN": 32.9, "LAK": 33.6, "HSE06": 34.1}, {"member": "cell 7, site 122, Zn 43 (2 O)", "note": "Its form lies over another that a wider search found at its site. Its form is of a sort that in HSE06 is almost never as stable as charge +1, except in Ga-rich films with no In.", "r²SCAN": 33.3, "LAK": 33.9, "HSE06": 34.5}, {"member": "cell 7, site 137, Zn 66 (3 O)", "note": "Its form leaves a lasting rearrangement of the film. Its form lies over another that a wider search found at its site. Its form is of a sort that in HSE06 is almost never as stable as charge +1, except in Ga-rich films with no In.", "r²SCAN": 15.3, "LAK": 15.8, "HSE06": 16.3}, {"member": "cell 7, site 140, Zn 34 (3 O)", "note": "Its form is shallow in r²SCAN, and may ionise in a larger cell. Its form leaves a lasting rearrangement of the film. Its form is of a sort that in HSE06 is almost never as stable as charge +1, except in Ga-rich films with no In.", "r²SCAN": 16.8, "LAK": 17.3, "HSE06": 17.6}, {"member": "cell 7, site 140, Zn 42 (3 O)", "note": "Its form is shallow in r²SCAN, and may ionise in a larger cell. Its form leaves a lasting rearrangement of the film. Its form is of a sort that in HSE06 is almost never as stable as charge +1, except in Ga-rich films with no In.", "r²SCAN": 30.1, "LAK": 30.9, "HSE06": 31.7}]}, {"quantity": "the size of ⁶⁷Zn's C_Q at the nearest metal to an H on metal at charge −1, in MHz", "methods_and_checks": ["Plane-wave PAW DFT in VASP 6.6.1, with the potentials In_d, Ga_d_GW, Zn, O and H, at 450 eV, in a periodic amorphous cell of about 72 metal atoms, made self-consistent at the one k-point (¼, ¼, ¼). Each run begins with a rough one in PBEsol, which in a charged cell gives a BRMIX warning, as it starts from neutral atoms. Every run is a single point at a structure that r²SCAN relaxed in our DFT code, in a cell that a learned potential had quenched. A defect's structure is a minimum from a search about one site. It needn't be the lowest there, nor its charge the stable one. The cell has one defect for about 100 O, and a uniform background cancels any charge. Its O are matched to the perfect film's by the least movement, which also names any vacant site, and a distance from the defect is from the nearest of that site and its H. r²SCAN and LAK are meta-GGAs, and HSE06 is a screened hybrid. A quadrupole coupling, as NMR sees it, is C_Q = eQV_zz/h, where V_zz is the largest principal value in size of the electric field gradient at the nucleus, with the atoms at rest and no spin. η is that tensor's asymmetry, from 0 to 1, and near 1 the sign of C_Q means little. Q is 2.85783 for ²H, −25.58 for ¹⁷O, 772 for ¹¹⁵In, 107 for ⁷¹Ga and 122 for ⁶⁷Zn, in mb (Pyykkö, Mol. Phys. 116, 1328, 2018), the last good to 8%. The cores are frozen, so their polarisation is left out. The atoms described are any H, any hydroxyl's O, the nearest metal to any H on metal and, where electrons are trapped, the nearby metal or pair of metals whose spheres gain most s electrons in r²SCAN. Beside an H, those must also match the metals that hold the electrons in our DFT code. If that leaves no O or no metal, the most changed one is added, which is that within 4 Å whose 1s level the defect moves most, up or down. In, Ga and Zn count as bonded to O within 2.65, 2.35 and 2.5 Å, and to H within 2.45, 2.2 and 2.25, and H to O within 1.3. Against PySCF's r²SCAN with all electrons in 11 small molecules, the gradients at In, Ga and Zn were on average 10 to 12% too small with the usual potentials, and 2 to 4% with semicore ones, which free the next s and p shells. With either they were about 4% too small at O, and 3% too large at H. In four cells of amorphous InGaZnO₄, semicore potentials raised In's by 10%, Ga's by 9% and Zn's by 4%. No value here is corrected for that. In five defects' cells with the usual potentials, a cutoff of 600 eV or four k-points moved an element's in r²SCAN by under 1% on average. No larger cell was tried, and no second code has repeated a film. Against seven measured couplings of Zn, Ga and O in crystalline oxides and hydroxides, r²SCAN's median miss was 20%, which misses our bar of 15%, LAK's 20% and HSE06's 18%. r²SCAN's were 20 to 26% too small at three Ga, 43% at the one Zn, and up to 17% too large at three O. With semicore potentials, which we tried afterwards, its median miss was 18%. We found none at In or H, or in a film."], "members": [{"member": "cell 1, site 117, Zn 70 (3 O and 1 H)", "note": "Its form is of a sort that usually isn't the lowest at this charge.", "r²SCAN": 17.1, "LAK": 17.3, "HSE06": 17.8}, {"member": "cell 1, site 123, Zn 51 (3 O and 1 H)", "note": "Its form is of a sort that usually isn't the lowest at this charge.", "r²SCAN": 21.6, "LAK": 21.5, "HSE06": 22.2}, {"member": "cell 1, site 154, Zn 34 (3 O and 1 H)", "note": "Its form leaves a lasting rearrangement of the film. Its form is of a sort that usually isn't the lowest at this charge.", "r²SCAN": 25.6, "LAK": 26.2}, {"member": "cell 2, site 108, Zn 59 (3 O and 1 H)", "note": "Its form leaves a lasting rearrangement of the film. Its form is of a sort that usually isn't the lowest at this charge.", "r²SCAN": 25.6, "LAK": 26.1, "HSE06": 26.3}, {"member": "cell 2, site 131, Zn 26 (4 O and 1 H)", "note": "Its form is of a sort that usually isn't the lowest at this charge.", "r²SCAN": 22.0, "LAK": 22.8, "HSE06": 23.2}, {"member": "cell 2, site 95, Zn 56 (3 O and 1 H)", "note": "Its form is of a sort that usually isn't the lowest at this charge.", "r²SCAN": 16.8, "LAK": 17.1, "HSE06": 17.2}, {"member": "cell 3, site 113, Zn 25 (3 O and 1 H)", "note": "Its form is of a sort that usually isn't the lowest at this charge.", "r²SCAN": 24.7, "LAK": 25.4, "HSE06": 25.6}, {"member": "cell 3, site 124, Zn 24 (3 O and 1 H)", "note": "Its form leaves a lasting rearrangement of the film. Its form is of a sort that usually isn't the lowest at this charge.", "r²SCAN": 17.7, "LAK": 17.8, "HSE06": 18.5}, {"member": "cell 3, site 128, Zn 61 (4 O and 1 H)", "note": "Its form leaves a lasting rearrangement of the film. Its form is of a sort that usually isn't the lowest at this charge.", "r²SCAN": 24.5, "LAK": 25.0, "HSE06": 24.8}, {"member": "cell 3, site 96, Zn 37 (3 O and 1 H)", "note": "Its form leaves a lasting rearrangement of the film. Its form is of a sort that usually isn't the lowest at this charge.", "r²SCAN": 10.5, "LAK": 10.6, "HSE06": 11.0}, {"member": "cell 4, site 104, Zn 40 (3 O and 1 H)", "note": "Its form leaves a lasting rearrangement of the film. Its form is of a sort that usually isn't the lowest at this charge.", "r²SCAN": 29.2, "LAK": 29.6, "HSE06": 29.9}, {"member": "cell 4, site 120, Zn 26 (3 O and 1 H)", "note": "Its form is of a sort that usually isn't the lowest at this charge.", "r²SCAN": 16.1, "LAK": 16.4, "HSE06": 16.4}, {"member": "cell 4, site 75, Zn 51 (3 O and 1 H)", "note": "Its form leaves a lasting rearrangement of the film. Its form lies over another that a wider search found at its site. Its form is of a sort that usually isn't the lowest at this charge.", "r²SCAN": 12.4, "LAK": 12.2, "HSE06": 12.3}, {"member": "cell 4, site 75, from a later search, Zn 51 (3 O and 1 H)", "note": "Its form is of a sort that usually isn't the lowest at this charge.", "r²SCAN": 15.4, "LAK": 15.2, "HSE06": 15.3}, {"member": "cell 5, site 113, Zn 44 (3 O and 1 H)", "note": "Its form leaves a lasting rearrangement of the film. Its form is of a sort that usually isn't the lowest at this charge.", "r²SCAN": 21.0, "LAK": 21.5, "HSE06": 22.4}, {"member": "cell 5, site 116, Zn 48 (3 O and 1 H)", "note": "Its form is of a sort that usually isn't the lowest at this charge.", "r²SCAN": 18.9, "LAK": 19.0, "HSE06": 18.9}, {"member": "cell 5, site 126, Zn 62 (3 O and 1 H)", "note": "Its form is of a sort that usually isn't the lowest at this charge.", "r²SCAN": 15.9, "LAK": 16.1, "HSE06": 16.5}, {"member": "cell 5, site 138, Zn 66 (3 O and 1 H)", "note": "Its form is of a sort that usually isn't the lowest at this charge.", "r²SCAN": 36.7, "LAK": 36.5, "HSE06": 38.7}, {"member": "cell 6, site 126, Zn 68 (3 O and 1 H)", "note": "Its form leaves a lasting rearrangement of the film. Its form is of a sort that usually isn't the lowest at this charge.", "LAK": 23.4, "HSE06": 24.0}, {"note": "Its form is of a sort that usually isn't the lowest at this charge.", "r²SCAN": 14.1, "LAK": 14.7, "HSE06": 14.8}, {"member": "cell 7, site 107, Zn 36 (3 O and 1 H)", "note": "Its form leaves a lasting rearrangement of the film. Its form is of a sort that usually isn't the lowest at this charge.", "r²SCAN": 35.7, "LAK": 36.2, "HSE06": 36.7}, {"member": "cell 7, site 137, Zn 60 (3 O and 1 H)", "note": "Its form is of a sort that usually isn't the lowest at this charge.", "r²SCAN": 21.5, "LAK": 21.5}]}, {"quantity": "the size of ⁷¹Ga's C_Q at the most changed metal within 4 Å at charge +1, in MHz", "methods_and_checks": ["Plane-wave PAW DFT in VASP 6.6.1, with the potentials In_d, Ga_d_GW, Zn, O and H, at 450 eV, in a periodic amorphous cell of about 72 metal atoms, made self-consistent at the one k-point (¼, ¼, ¼). Each run begins with a rough one in PBEsol, which in a charged cell gives a BRMIX warning, as it starts from neutral atoms. Every run is a single point at a structure that r²SCAN relaxed in our DFT code, in a cell that a learned potential had quenched. A defect's structure is a minimum from a search about one site. It needn't be the lowest there, nor its charge the stable one. The cell has one defect for about 100 O, and a uniform background cancels any charge. Its O are matched to the perfect film's by the least movement, which also names any vacant site, and a distance from the defect is from the nearest of that site and its H. r²SCAN and LAK are meta-GGAs, and HSE06 is a screened hybrid. A quadrupole coupling, as NMR sees it, is C_Q = eQV_zz/h, where V_zz is the largest principal value in size of the electric field gradient at the nucleus, with the atoms at rest and no spin. η is that tensor's asymmetry, from 0 to 1, and near 1 the sign of C_Q means little. Q is 2.85783 for ²H, −25.58 for ¹⁷O, 772 for ¹¹⁵In, 107 for ⁷¹Ga and 122 for ⁶⁷Zn, in mb (Pyykkö, Mol. Phys. 116, 1328, 2018), the last good to 8%. The cores are frozen, so their polarisation is left out. The atoms described are any H, any hydroxyl's O, the nearest metal to any H on metal and, where electrons are trapped, the nearby metal or pair of metals whose spheres gain most s electrons in r²SCAN. Beside an H, those must also match the metals that hold the electrons in our DFT code. If that leaves no O or no metal, the most changed one is added, which is that within 4 Å whose 1s level the defect moves most, up or down. In, Ga and Zn count as bonded to O within 2.65, 2.35 and 2.5 Å, and to H within 2.45, 2.2 and 2.25, and H to O within 1.3. Against PySCF's r²SCAN with all electrons in 11 small molecules, the gradients at In, Ga and Zn were on average 10 to 12% too small with the usual potentials, and 2 to 4% with semicore ones, which free the next s and p shells. With either they were about 4% too small at O, and 3% too large at H. In four cells of amorphous InGaZnO₄, semicore potentials raised In's by 10%, Ga's by 9% and Zn's by 4%. No value here is corrected for that. In five defects' cells with the usual potentials, a cutoff of 600 eV or four k-points moved an element's in r²SCAN by under 1% on average. No larger cell was tried, and no second code has repeated a film. Against seven measured couplings of Zn, Ga and O in crystalline oxides and hydroxides, r²SCAN's median miss was 20%, which misses our bar of 15%, LAK's 20% and HSE06's 18%. r²SCAN's were 20 to 26% too small at three Ga, 43% at the one Zn, and up to 17% too large at three O. With semicore potentials, which we tried afterwards, its median miss was 18%. We found none at In or H, or in a film."], "members": [{"member": "cell 1, site 123, Ga 15 (5 O)", "note": "Its form leaves a lasting rearrangement of the film.", "r²SCAN": 18.2, "LAK": 18.3, "HSE06": 18.8}, {"member": "cell 2, site 108, Ga 9 (4 O)", "note": "Its form leaves a lasting rearrangement of the film. Its form lies over another that a wider search found at its site.", "r²SCAN": 9.1, "LAK": 9.2, "HSE06": 9.8}, {"member": "cell 2, site 131, Ga 23 (4 O)", "note": "Its form leaves a lasting rearrangement of the film.", "r²SCAN": 11.4, "LAK": 11.5, "HSE06": 11.9}, {"member": "cell 2, site 134, Ga 1 (4 O)", "note": "Its form leaves a lasting rearrangement of the film.", "r²SCAN": 9.6, "LAK": 9.7, "HSE06": 10.0}, {"member": "cell 2, site 95, Ga 3 (4 O)", "r²SCAN": 21.6, "LAK": 21.8, "HSE06": 22.5}, {"member": "cell 3, site 128, Ga 3 (4 O)", "r²SCAN": 11.8, "LAK": 11.9, "HSE06": 12.2}, {"member": "cell 4, site 104, Ga 18 (4 O)", "note": "Its form leaves a lasting rearrangement of the film.", "r²SCAN": 36.9, "LAK": 37.0, "HSE06": 37.8}, {"member": "cell 4, site 152, Ga 14 (4 O)", "r²SCAN": 13.0, "LAK": 13.0, "HSE06": 13.5}, {"member": "cell 5, site 113, Ga 14 (4 O)", "r²SCAN": 17.1, "LAK": 17.4, "HSE06": 17.9}, {"member": "cell 7, site 107, Ga 7 (4 O)", "note": "Its form leaves a lasting rearrangement of the film.", "r²SCAN": 11.9, "LAK": 11.9, "HSE06": 12.5}], "agreement": {"margin": 0.2, "all methods": {"on_each_member's_sign": {"agree": 10, "disagree": 0}, "on_each_pair's_order": {"agree": 43, "disagree": 0, "too_close_to_tell": 2}}, "LAK against r²SCAN": {"on_each_member's_sign": {"agree": 10, "disagree": 0}, "on_each_pair's_order": {"agree": 44, "disagree": 0, "too_close_to_tell": 1}, "mean_difference": 0.11, "mean_absolute_difference_as_percent_of_the_mean_size": 0.7, "mean_absolute_difference_in_changes_between_members_as_percent_of_their_mean_size": 1.1}, "HSE06 against r²SCAN": {"on_each_member's_sign": {"agree": 10, "disagree": 0}, "on_each_pair's_order": {"agree": 43, "disagree": 0, "too_close_to_tell": 2}, "mean_difference": 0.63, "mean_absolute_difference_as_percent_of_the_mean_size": 3.9, "mean_absolute_difference_in_changes_between_members_as_percent_of_their_mean_size": 2.6}}}]}